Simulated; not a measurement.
{"series": "N atoms in place of O in amorphous In–Ga–Zn oxide (In:Ga:Zn = 1:3:2)", "what_changes": "the site, named by the metals about the O that was taken out", "about": "These values are gathered from the members' own records, and the series may have further members that aren't given here. A pair of members is compared in the methods that have both. The methods disagree on it if two put it in opposite orders, each by more than any stated margin, and it's otherwise too close to tell if one is within that margin. Signs are counted likewise. A percentage is null where the mean size is within the margin. Agreement between methods doesn't show that they're right.", "quantities": [{"quantity": "the level (+1/−1) from the conduction edge, in eV", "methods_and_checks": ["Plane-wave PAW DFT in our DFT code, in periodic amorphous cells of about 72 metal atoms that a learned potential quenched and r²SCAN relaxed. r²SCAN found the structures, and the hybrids are single points there. DD-PBE0 has 1/ε∞ of exact exchange, and HISS is a double range-separated hybrid. Each site is an O that was chosen at random, apart from its cell's others. \"HSE06, relaxed\" is no single point, but has each structure converged again in HSE06. At each charge DFT relaxed starting structures about the site. Where a first round of those gave a form of the wanted sort, with an even number of electrons, a learned potential proposed more. The lowest form of that sort was taken, which needn't be the lowest in the cell. Where hops were searched, it then settled, step by step, into any lower minimum that it reaches with its charge kept, either over less than 0.2 eV or, if that minimum is no hop away, by a way no higher than its lowest hop. The film wasn't annealed about it. At −1 it's the ion N³⁻ at the chosen O's site, or within 2.5 Å of it. At 0 that N has one hole, and at +1 it's bonded to a neighbouring O, wherever the two then lie. A lone N with two holes, or one that is bonded to several O, wasn't searched. A single hole counts as trapped if two atoms have at least 0.45 of its spin in r²SCAN, by Hirshfeld's moments. r²SCAN tends to spread a hole, and to distort the film too little about it. It may find none where a hybrid would, and the hybrids' single points may bind one too weakly. That, or a missed form, would make the correlation energy U too low. A formation energy has the Fermi level at the same method's conduction edge, counts N from ½N₂ and O from ½O₂ at rest, and has Kumagai and Oba's correction for a charge's images. A level (q/q′) is the Fermi level at which those charges' lowest forms tie. Unless they say otherwise, levels are counted from the same method's conduction edge in the perfect cell, with its atoms at rest, so a positive one is in the band. The valence edge is that cell's highest filled level, and a level under it means that the holes would rather be in the band. Two charges' forms may lie at different places, and what is calculated from both then includes the energy of that move. A site that has no such form, as one that traps nothing, has no value. At 30 sites of ten such defects in three compositions, r²SCAN's search was repeated with up to twice the starts and other random shakes. Of their 55 forms, 51 kept their energy within 0.05 eV. The other four differed by 0.3 to 0.5 eV (20 to 35% of r²SCAN's mean gap), two each way, so a search can miss a lower form. In cells four times as large, relaxed again in r²SCAN at the lower cutoff and with no new search, 55 formation energies moved by 0.13 eV, and 39 levels by 0.12 (root mean squares; both about 9% of that gap). Those of charged added O, of two holes and of two trapped electrons moved by up to 0.5. At the same structures, 16 r²SCAN levels differed in VASP by 0.04 eV, and 47 formation energies by 0.08 (root mean squares; 3 and 6% of that gap). From each method's conduction edge, 27 two-electron levels of added O, and of N, F or Cl in an O's place, lay on average 0.60 eV higher in r²SCAN than in the RPA with G₀W₀'s edge, and 0.42 higher in HSE06 (20 and 14% of G₀W₀'s gap). DD-PBE0's and HISS's differed from the RPA's by 2 and 4% of it (root mean squares). No energy or level of this defect in an amorphous film was compared with a measurement, so those and their trends with composition are unchecked. In crystals, the enthalpies of making Zn₃N₂, GaN and InN from their metals' oxides and N₂, with O₂ given off, were compared with measured ones, at 298 K and with r²SCAN's harmonic modes. HSE06's were 8% too low (0.39 eV for each N; a root mean square), which misses our bar of 0.2 eV, DD-PBE0's 8%, r²SCAN's 6% and HISS's 3%. HSE06's changes between metals were off by 22% of the measured changes, within our bar of 50%. In crystalline ZnO, the (0/−1) level's depth under the conduction edge was compared with a measured optical threshold. HSE06's was 45% too shallow (0.95 eV), which misses our bar of 0.3 eV, r²SCAN's 72%, DD-PBE0's 30% and HISS's 27%, though a threshold can overstate a level's depth. There HSE06 puts most of the neutral form's hole on N, as is observed. The level's change between oxides is unchecked. HSE06's gap of amorphous InGaZnO₄ is 21% under measured ones, and DD-PBE0's and HISS's are 8 to 9% over."], "members": [{"member": "cell 1, site 116 (InGa3)", "r²SCAN": -0.77, "HSE06": -1.03, "DD-PBE0": -1.54, "HISS": -1.56, "HSE06, relaxed": -1.06}, {"member": "cell 1, site 145 (Ga2Zn)", "r²SCAN": -0.96, "HSE06": -1.17, "DD-PBE0": -1.66, "HISS": -1.61, "HSE06, relaxed": -1.21}, {"member": "cell 2, site 167 (InGaZn)", "r²SCAN": -0.87, "HSE06": -1.1, "DD-PBE0": -1.59, "HISS": -1.55, "HSE06, relaxed": -1.12}, {"member": "cell 2, site 85 (GaZn3)", "r²SCAN": -1.0, "HSE06": -1.25, "DD-PBE0": -1.72, "HISS": -1.62, "HSE06, relaxed": -1.27}, {"member": "cell 3, site 119 (InGaZn)", "r²SCAN": -1.31, "HSE06": -1.56, "DD-PBE0": -2.05, "HISS": -2.0, "HSE06, relaxed": -1.6}, {"member": "cell 3, site 142 (In2GaZn)", "r²SCAN": -1.11, "HSE06": -1.37, "DD-PBE0": -1.88, "HISS": -1.89, "HSE06, relaxed": -1.4}, {"member": "cell 4, site 145 (In2Ga)", "r²SCAN": -0.49, "HSE06": -0.68, "DD-PBE0": -1.16, "HISS": -1.03}, {"member": "cell 4, site 157 (Ga3)", "r²SCAN": -1.22, "HSE06": -1.43, "DD-PBE0": -1.92, "HISS": -1.87, "HSE06, relaxed": -1.45}, {"member": "cell 5, site 123 (InGa2)", "r²SCAN": -1.04, "HSE06": -1.26, "DD-PBE0": -1.75, "HISS": -1.69, "HSE06, relaxed": -1.28}, {"member": "cell 5, site 78 (InGaZn2)", "r²SCAN": -0.7, "HSE06": -0.92, "DD-PBE0": -1.4, "HISS": -1.31, "HSE06, relaxed": -0.95}, {"member": "cell 6, site 122 (Ga2Zn2)", "r²SCAN": -0.84, "HSE06": -1.04, "DD-PBE0": -1.51, "HISS": -1.39, "HSE06, relaxed": -1.08}, {"member": "cell 6, site 134 (Ga2Zn)", "r²SCAN": -1.01, "HSE06": -1.23, "DD-PBE0": -1.73, "HISS": -1.72, "HSE06, relaxed": -1.27}, {"member": "cell 7, site 104 (Ga2Zn)", "r²SCAN": -0.88, "HSE06": -1.06, "DD-PBE0": -1.53, "HISS": -1.42, "HSE06, relaxed": -1.09}, {"member": "cell 7, site 80 (In2Ga)", "r²SCAN": -1.04, "HSE06": -1.28, "DD-PBE0": -1.77, "HISS": -1.72, "HSE06, relaxed": -1.3}, {"member": "cell 8, site 108 (GaZn3)", "r²SCAN": -0.73, "HSE06": -0.93, "DD-PBE0": -1.42, "HISS": -1.34, "HSE06, relaxed": -0.96}, {"member": "cell 8, site 142 (Ga3)", "r²SCAN": -1.18, "HSE06": -1.38, "DD-PBE0": -1.87, "HISS": -1.82, "HSE06, relaxed": -1.41}], "agreement": {"margin": 0.05, "all methods": {"on_each_member's_sign": {"agree": 16, "disagree": 0}, "on_each_pair's_order": {"agree": 99, "disagree": 3, "too_close_to_tell": 18}}, "HSE06 against r²SCAN": {"on_each_member's_sign": {"agree": 16, "disagree": 0}, "on_each_pair's_order": {"agree": 103, "disagree": 0, "too_close_to_tell": 17}, "mean_difference": -0.221, "mean_absolute_difference_as_percent_of_the_mean_size": 23.4, "mean_absolute_difference_in_changes_between_members_as_percent_of_their_mean_size": 11.8}, "DD-PBE0 against r²SCAN": {"on_each_member's_sign": {"agree": 16, "disagree": 0}, "on_each_pair's_order": {"agree": 101, "disagree": 0, "too_close_to_tell": 19}, "mean_difference": -0.709, "mean_absolute_difference_as_percent_of_the_mean_size": 74.9, "mean_absolute_difference_in_changes_between_members_as_percent_of_their_mean_size": 15.5}, "HISS against r²SCAN": {"on_each_member's_sign": {"agree": 16, "disagree": 0}, "on_each_pair's_order": {"agree": 99, "disagree": 3, "too_close_to_tell": 18}, "mean_difference": -0.649, "mean_absolute_difference_as_percent_of_the_mean_size": 68.6, "mean_absolute_difference_in_changes_between_members_as_percent_of_their_mean_size": 34.2}, "HSE06, relaxed against r²SCAN": {"on_each_member's_sign": {"agree": 15, "disagree": 0}, "on_each_pair's_order": {"agree": 87, "disagree": 0, "too_close_to_tell": 18}, "mean_difference": -0.253, "mean_absolute_difference_as_percent_of_the_mean_size": 25.9, "mean_absolute_difference_in_changes_between_members_as_percent_of_their_mean_size": 13.2}}}, {"quantity": "the level (+1/0) from the conduction edge, in eV", "methods_and_checks": ["Plane-wave PAW DFT in our DFT code, in periodic amorphous cells of about 72 metal atoms that a learned potential quenched and r²SCAN relaxed. r²SCAN found the structures, and the hybrids are single points there. DD-PBE0 has 1/ε∞ of exact exchange, and HISS is a double range-separated hybrid. Each site is an O that was chosen at random, apart from its cell's others. \"HSE06, relaxed\" is no single point, but has each structure converged again in HSE06. At each charge DFT relaxed starting structures about the site. Where a first round of those gave a form of the wanted sort, with an even number of electrons, a learned potential proposed more. The lowest form of that sort was taken, which needn't be the lowest in the cell. Where hops were searched, it then settled, step by step, into any lower minimum that it reaches with its charge kept, either over less than 0.2 eV or, if that minimum is no hop away, by a way no higher than its lowest hop. The film wasn't annealed about it. At −1 it's the ion N³⁻ at the chosen O's site, or within 2.5 Å of it. At 0 that N has one hole, and at +1 it's bonded to a neighbouring O, wherever the two then lie. A lone N with two holes, or one that is bonded to several O, wasn't searched. A single hole counts as trapped if two atoms have at least 0.45 of its spin in r²SCAN, by Hirshfeld's moments. r²SCAN tends to spread a hole, and to distort the film too little about it. It may find none where a hybrid would, and the hybrids' single points may bind one too weakly. That, or a missed form, would make the correlation energy U too low. A formation energy has the Fermi level at the same method's conduction edge, counts N from ½N₂ and O from ½O₂ at rest, and has Kumagai and Oba's correction for a charge's images. A level (q/q′) is the Fermi level at which those charges' lowest forms tie. Unless they say otherwise, levels are counted from the same method's conduction edge in the perfect cell, with its atoms at rest, so a positive one is in the band. The valence edge is that cell's highest filled level, and a level under it means that the holes would rather be in the band. Two charges' forms may lie at different places, and what is calculated from both then includes the energy of that move. A site that has no such form, as one that traps nothing, has no value. At 30 sites of ten such defects in three compositions, r²SCAN's search was repeated with up to twice the starts and other random shakes. Of their 55 forms, 51 kept their energy within 0.05 eV. The other four differed by 0.3 to 0.5 eV (20 to 35% of r²SCAN's mean gap), two each way, so a search can miss a lower form. In cells four times as large, relaxed again in r²SCAN at the lower cutoff and with no new search, 55 formation energies moved by 0.13 eV, and 39 levels by 0.12 (root mean squares; both about 9% of that gap). Those of charged added O, of two holes and of two trapped electrons moved by up to 0.5. At the same structures, 16 r²SCAN levels differed in VASP by 0.04 eV, and 47 formation energies by 0.08 (root mean squares; 3 and 6% of that gap). From each method's conduction edge, 27 two-electron levels of added O, and of N, F or Cl in an O's place, lay on average 0.60 eV higher in r²SCAN than in the RPA with G₀W₀'s edge, and 0.42 higher in HSE06 (20 and 14% of G₀W₀'s gap). DD-PBE0's and HISS's differed from the RPA's by 2 and 4% of it (root mean squares). No energy or level of this defect in an amorphous film was compared with a measurement, so those and their trends with composition are unchecked. In crystals, the enthalpies of making Zn₃N₂, GaN and InN from their metals' oxides and N₂, with O₂ given off, were compared with measured ones, at 298 K and with r²SCAN's harmonic modes. HSE06's were 8% too low (0.39 eV for each N; a root mean square), which misses our bar of 0.2 eV, DD-PBE0's 8%, r²SCAN's 6% and HISS's 3%. HSE06's changes between metals were off by 22% of the measured changes, within our bar of 50%. In crystalline ZnO, the (0/−1) level's depth under the conduction edge was compared with a measured optical threshold. HSE06's was 45% too shallow (0.95 eV), which misses our bar of 0.3 eV, r²SCAN's 72%, DD-PBE0's 30% and HISS's 27%, though a threshold can overstate a level's depth. There HSE06 puts most of the neutral form's hole on N, as is observed. The level's change between oxides is unchecked. HSE06's gap of amorphous InGaZnO₄ is 21% under measured ones, and DD-PBE0's and HISS's are 8 to 9% over."], "members": [{"member": "cell 1, site 116 (InGa3)", "note": "Its charges' forms lie 2.1 Å apart.", "r²SCAN": -0.58, "HSE06": -0.67, "DD-PBE0": -1.21, "HISS": -1.34, "HSE06, relaxed": -0.71}, {"member": "cell 1, site 145 (Ga2Zn)", "r²SCAN": -1.17, "HSE06": -1.29, "DD-PBE0": -1.86, "HISS": -2.0, "HSE06, relaxed": -1.32}, {"member": "cell 2, site 167 (InGaZn)", "note": "Its charges' forms lie 2.2 Å apart.", "r²SCAN": -1.28, "HSE06": -1.44, "DD-PBE0": -2.0, "HISS": -2.16, "HSE06, relaxed": -1.46}, {"member": "cell 2, site 85 (GaZn3)", "r²SCAN": -1.13, "HSE06": -1.09, "DD-PBE0": -1.54, "HISS": -1.42, "HSE06, relaxed": -1.11}, {"member": "cell 3, site 119 (InGaZn)", "r²SCAN": -1.62, "HSE06": -1.72, "DD-PBE0": -2.25, "HISS": -2.28}, {"member": "cell 3, site 142 (In2GaZn)", "r²SCAN": -1.57, "HSE06": -1.72, "DD-PBE0": -2.29, "HISS": -2.48, "HSE06, relaxed": -1.74}, {"member": "cell 4, site 145 (In2Ga)", "r²SCAN": -0.51, "HSE06": -0.59, "DD-PBE0": -1.13, "HISS": -1.15, "HSE06, relaxed": -0.61}, {"member": "cell 4, site 157 (Ga3)", "r²SCAN": -1.71, "HSE06": -1.81, "DD-PBE0": -2.34, "HISS": -2.43, "HSE06, relaxed": -1.83}, {"member": "cell 5, site 123 (InGa2)", "r²SCAN": -0.75, "HSE06": -0.8, "DD-PBE0": -1.29, "HISS": -1.29, "HSE06, relaxed": -0.82}, {"member": "cell 5, site 78 (InGaZn2)", "note": "Its charges' forms lie 2.4 Å apart.", "r²SCAN": -0.75, "HSE06": -0.8, "DD-PBE0": -1.31, "HISS": -1.3, "HSE06, relaxed": -0.84}, {"member": "cell 6, site 122 (Ga2Zn2)", "r²SCAN": -0.62, "HSE06": -0.65, "DD-PBE0": -1.15, "HISS": -1.08, "HSE06, relaxed": -0.69}, {"member": "cell 6, site 134 (Ga2Zn)", "r²SCAN": -1.16, "HSE06": -1.24, "DD-PBE0": -1.79, "HISS": -1.93, "HSE06, relaxed": -1.28}, {"member": "cell 7, site 104 (Ga2Zn)", "r²SCAN": -1.1, "HSE06": -1.17, "DD-PBE0": -1.7, "HISS": -1.76, "HSE06, relaxed": -1.19}, {"member": "cell 7, site 80 (In2Ga)", "r²SCAN": -1.69, "HSE06": -1.94, "DD-PBE0": -2.52, "HISS": -2.71, "HSE06, relaxed": -1.95}, {"member": "cell 8, site 108 (GaZn3)", "r²SCAN": -0.67, "HSE06": -0.65, "DD-PBE0": -1.15, "HISS": -1.12, "HSE06, relaxed": -0.67}, {"member": "cell 8, site 142 (Ga3)", "r²SCAN": -1.33, "HSE06": -1.37, "DD-PBE0": -1.87, "HISS": -1.88, "HSE06, relaxed": -1.38}], "agreement": {"margin": 0.05, "all methods": {"on_each_member's_sign": {"agree": 16, "disagree": 0}, "on_each_pair's_order": {"agree": 102, "disagree": 3, "too_close_to_tell": 15}}, "HSE06 against r²SCAN": {"on_each_member's_sign": {"agree": 16, "disagree": 0}, "on_each_pair's_order": {"agree": 109, "disagree": 0, "too_close_to_tell": 11}, "mean_difference": -0.0819, "mean_absolute_difference_as_percent_of_the_mean_size": 8.1, "mean_absolute_difference_in_changes_between_members_as_percent_of_their_mean_size": 16.1}, "DD-PBE0 against r²SCAN": {"on_each_member's_sign": {"agree": 16, "disagree": 0}, "on_each_pair's_order": {"agree": 105, "disagree": 1, "too_close_to_tell": 14}, "mean_difference": -0.61, "mean_absolute_difference_as_percent_of_the_mean_size": 55.3, "mean_absolute_difference_in_changes_between_members_as_percent_of_their_mean_size": 23.8}, "HISS against r²SCAN": {"on_each_member's_sign": {"agree": 16, "disagree": 0}, "on_each_pair's_order": {"agree": 102, "disagree": 3, "too_close_to_tell": 15}, "mean_difference": -0.668, "mean_absolute_difference_as_percent_of_the_mean_size": 60.6, "mean_absolute_difference_in_changes_between_members_as_percent_of_their_mean_size": 46.2}, "HSE06, relaxed against r²SCAN": {"on_each_member's_sign": {"agree": 15, "disagree": 0}, "on_each_pair's_order": {"agree": 95, "disagree": 0, "too_close_to_tell": 10}, "mean_difference": -0.105, "mean_absolute_difference_as_percent_of_the_mean_size": 10.1, "mean_absolute_difference_in_changes_between_members_as_percent_of_their_mean_size": 17.0}}}, {"quantity": "the level (0/−1) from the conduction edge, in eV", "methods_and_checks": ["Plane-wave PAW DFT in our DFT code, in periodic amorphous cells of about 72 metal atoms that a learned potential quenched and r²SCAN relaxed. r²SCAN found the structures, and the hybrids are single points there. DD-PBE0 has 1/ε∞ of exact exchange, and HISS is a double range-separated hybrid. Each site is an O that was chosen at random, apart from its cell's others. \"HSE06, relaxed\" is no single point, but has each structure converged again in HSE06. At each charge DFT relaxed starting structures about the site. Where a first round of those gave a form of the wanted sort, with an even number of electrons, a learned potential proposed more. The lowest form of that sort was taken, which needn't be the lowest in the cell. Where hops were searched, it then settled, step by step, into any lower minimum that it reaches with its charge kept, either over less than 0.2 eV or, if that minimum is no hop away, by a way no higher than its lowest hop. The film wasn't annealed about it. At −1 it's the ion N³⁻ at the chosen O's site, or within 2.5 Å of it. At 0 that N has one hole, and at +1 it's bonded to a neighbouring O, wherever the two then lie. A lone N with two holes, or one that is bonded to several O, wasn't searched. A single hole counts as trapped if two atoms have at least 0.45 of its spin in r²SCAN, by Hirshfeld's moments. r²SCAN tends to spread a hole, and to distort the film too little about it. It may find none where a hybrid would, and the hybrids' single points may bind one too weakly. That, or a missed form, would make the correlation energy U too low. A formation energy has the Fermi level at the same method's conduction edge, counts N from ½N₂ and O from ½O₂ at rest, and has Kumagai and Oba's correction for a charge's images. A level (q/q′) is the Fermi level at which those charges' lowest forms tie. Unless they say otherwise, levels are counted from the same method's conduction edge in the perfect cell, with its atoms at rest, so a positive one is in the band. The valence edge is that cell's highest filled level, and a level under it means that the holes would rather be in the band. Two charges' forms may lie at different places, and what is calculated from both then includes the energy of that move. A site that has no such form, as one that traps nothing, has no value. At 30 sites of ten such defects in three compositions, r²SCAN's search was repeated with up to twice the starts and other random shakes. Of their 55 forms, 51 kept their energy within 0.05 eV. The other four differed by 0.3 to 0.5 eV (20 to 35% of r²SCAN's mean gap), two each way, so a search can miss a lower form. In cells four times as large, relaxed again in r²SCAN at the lower cutoff and with no new search, 55 formation energies moved by 0.13 eV, and 39 levels by 0.12 (root mean squares; both about 9% of that gap). Those of charged added O, of two holes and of two trapped electrons moved by up to 0.5. At the same structures, 16 r²SCAN levels differed in VASP by 0.04 eV, and 47 formation energies by 0.08 (root mean squares; 3 and 6% of that gap). From each method's conduction edge, 27 two-electron levels of added O, and of N, F or Cl in an O's place, lay on average 0.60 eV higher in r²SCAN than in the RPA with G₀W₀'s edge, and 0.42 higher in HSE06 (20 and 14% of G₀W₀'s gap). DD-PBE0's and HISS's differed from the RPA's by 2 and 4% of it (root mean squares). No energy or level of this defect in an amorphous film was compared with a measurement, so those and their trends with composition are unchecked. In crystals, the enthalpies of making Zn₃N₂, GaN and InN from their metals' oxides and N₂, with O₂ given off, were compared with measured ones, at 298 K and with r²SCAN's harmonic modes. HSE06's were 8% too low (0.39 eV for each N; a root mean square), which misses our bar of 0.2 eV, DD-PBE0's 8%, r²SCAN's 6% and HISS's 3%. HSE06's changes between metals were off by 22% of the measured changes, within our bar of 50%. In crystalline ZnO, the (0/−1) level's depth under the conduction edge was compared with a measured optical threshold. HSE06's was 45% too shallow (0.95 eV), which misses our bar of 0.3 eV, r²SCAN's 72%, DD-PBE0's 30% and HISS's 27%, though a threshold can overstate a level's depth. There HSE06 puts most of the neutral form's hole on N, as is observed. The level's change between oxides is unchecked. HSE06's gap of amorphous InGaZnO₄ is 21% under measured ones, and DD-PBE0's and HISS's are 8 to 9% over."], "members": [{"member": "cell 1, site 116 (InGa3)", "r²SCAN": -0.97, "HSE06": -1.39, "DD-PBE0": -1.87, "HISS": -1.77, "HSE06, relaxed": -1.42}, {"member": "cell 1, site 145 (Ga2Zn)", "r²SCAN": -0.74, "HSE06": -1.05, "DD-PBE0": -1.47, "HISS": -1.22, "HSE06, relaxed": -1.1}, {"member": "cell 2, site 167 (InGaZn)", "r²SCAN": -0.46, "HSE06": -0.76, "DD-PBE0": -1.18, "HISS": -0.94, "HSE06, relaxed": -0.78}, {"member": "cell 2, site 85 (GaZn3)", "r²SCAN": -0.88, "HSE06": -1.41, "DD-PBE0": -1.91, "HISS": -1.82, "HSE06, relaxed": -1.42}, {"member": "cell 3, site 119 (InGaZn)", "r²SCAN": -1.01, "HSE06": -1.4, "DD-PBE0": -1.86, "HISS": -1.73}, {"member": "cell 3, site 142 (In2GaZn)", "r²SCAN": -0.65, "HSE06": -1.02, "DD-PBE0": -1.47, "HISS": -1.31, "HSE06, relaxed": -1.05}, {"member": "cell 4, site 145 (In2Ga)", "r²SCAN": -0.46, "HSE06": -0.78, "DD-PBE0": -1.19, "HISS": -0.92}, {"member": "cell 4, site 157 (Ga3)", "r²SCAN": -0.73, "HSE06": -1.05, "DD-PBE0": -1.5, "HISS": -1.32, "HSE06, relaxed": -1.08}, {"member": "cell 5, site 123 (InGa2)", "r²SCAN": -1.33, "HSE06": -1.73, "DD-PBE0": -2.21, "HISS": -2.09, "HSE06, relaxed": -1.75}, {"member": "cell 5, site 78 (InGaZn2)", "r²SCAN": -0.64, "HSE06": -1.03, "DD-PBE0": -1.49, "HISS": -1.32, "HSE06, relaxed": -1.05}, {"member": "cell 6, site 122 (Ga2Zn2)", "r²SCAN": -1.06, "HSE06": -1.42, "DD-PBE0": -1.87, "HISS": -1.7, "HSE06, relaxed": -1.47}, {"member": "cell 6, site 134 (Ga2Zn)", "r²SCAN": -0.87, "HSE06": -1.22, "DD-PBE0": -1.66, "HISS": -1.51, "HSE06, relaxed": -1.26}, {"member": "cell 7, site 104 (Ga2Zn)", "r²SCAN": -0.65, "HSE06": -0.95, "DD-PBE0": -1.36, "HISS": -1.08, "HSE06, relaxed": -0.98}, {"member": "cell 7, site 80 (In2Ga)", "r²SCAN": -0.4, "HSE06": -0.62, "DD-PBE0": -1.03, "HISS": -0.73, "HSE06, relaxed": -0.65}, {"member": "cell 8, site 108 (GaZn3)", "r²SCAN": -0.8, "HSE06": -1.22, "DD-PBE0": -1.69, "HISS": -1.57, "HSE06, relaxed": -1.24}, {"member": "cell 8, site 142 (Ga3)", "r²SCAN": -1.03, "HSE06": -1.4, "DD-PBE0": -1.87, "HISS": -1.76, "HSE06, relaxed": -1.43}], "agreement": {"margin": 0.05, "all methods": {"on_each_member's_sign": {"agree": 16, "disagree": 0}, "on_each_pair's_order": {"agree": 99, "disagree": 7, "too_close_to_tell": 14}}, "HSE06 against r²SCAN": {"on_each_member's_sign": {"agree": 16, "disagree": 0}, "on_each_pair's_order": {"agree": 99, "disagree": 0, "too_close_to_tell": 21}, "mean_difference": -0.361, "mean_absolute_difference_as_percent_of_the_mean_size": 45.5, "mean_absolute_difference_in_changes_between_members_as_percent_of_their_mean_size": 26.3}, "DD-PBE0 against r²SCAN": {"on_each_member's_sign": {"agree": 16, "disagree": 0}, "on_each_pair's_order": {"agree": 99, "disagree": 0, "too_close_to_tell": 21}, "mean_difference": -0.809, "mean_absolute_difference_as_percent_of_the_mean_size": 102.1, "mean_absolute_difference_in_changes_between_members_as_percent_of_their_mean_size": 37.2}, "HISS against r²SCAN": {"on_each_member's_sign": {"agree": 16, "disagree": 0}, "on_each_pair's_order": {"agree": 99, "disagree": 7, "too_close_to_tell": 14}, "mean_difference": -0.632, "mean_absolute_difference_as_percent_of_the_mean_size": 79.7, "mean_absolute_difference_in_changes_between_members_as_percent_of_their_mean_size": 63.7}, "HSE06, relaxed against r²SCAN": {"on_each_member's_sign": {"agree": 14, "disagree": 0}, "on_each_pair's_order": {"agree": 75, "disagree": 0, "too_close_to_tell": 16}, "mean_difference": -0.391, "mean_absolute_difference_as_percent_of_the_mean_size": 48.8, "mean_absolute_difference_in_changes_between_members_as_percent_of_their_mean_size": 26.8}}}, {"quantity": "the level (+1/−1) over the valence edge, in eV", "methods_and_checks": ["Plane-wave PAW DFT in our DFT code, in periodic amorphous cells of about 72 metal atoms that a learned potential quenched and r²SCAN relaxed. r²SCAN found the structures, and the hybrids are single points there. DD-PBE0 has 1/ε∞ of exact exchange, and HISS is a double range-separated hybrid. Each site is an O that was chosen at random, apart from its cell's others. \"HSE06, relaxed\" is no single point, but has each structure converged again in HSE06. At each charge DFT relaxed starting structures about the site. Where a first round of those gave a form of the wanted sort, with an even number of electrons, a learned potential proposed more. The lowest form of that sort was taken, which needn't be the lowest in the cell. Where hops were searched, it then settled, step by step, into any lower minimum that it reaches with its charge kept, either over less than 0.2 eV or, if that minimum is no hop away, by a way no higher than its lowest hop. The film wasn't annealed about it. At −1 it's the ion N³⁻ at the chosen O's site, or within 2.5 Å of it. At 0 that N has one hole, and at +1 it's bonded to a neighbouring O, wherever the two then lie. A lone N with two holes, or one that is bonded to several O, wasn't searched. A single hole counts as trapped if two atoms have at least 0.45 of its spin in r²SCAN, by Hirshfeld's moments. r²SCAN tends to spread a hole, and to distort the film too little about it. It may find none where a hybrid would, and the hybrids' single points may bind one too weakly. That, or a missed form, would make the correlation energy U too low. A formation energy has the Fermi level at the same method's conduction edge, counts N from ½N₂ and O from ½O₂ at rest, and has Kumagai and Oba's correction for a charge's images. A level (q/q′) is the Fermi level at which those charges' lowest forms tie. Unless they say otherwise, levels are counted from the same method's conduction edge in the perfect cell, with its atoms at rest, so a positive one is in the band. The valence edge is that cell's highest filled level, and a level under it means that the holes would rather be in the band. Two charges' forms may lie at different places, and what is calculated from both then includes the energy of that move. A site that has no such form, as one that traps nothing, has no value. At 30 sites of ten such defects in three compositions, r²SCAN's search was repeated with up to twice the starts and other random shakes. Of their 55 forms, 51 kept their energy within 0.05 eV. The other four differed by 0.3 to 0.5 eV (20 to 35% of r²SCAN's mean gap), two each way, so a search can miss a lower form. In cells four times as large, relaxed again in r²SCAN at the lower cutoff and with no new search, 55 formation energies moved by 0.13 eV, and 39 levels by 0.12 (root mean squares; both about 9% of that gap). Those of charged added O, of two holes and of two trapped electrons moved by up to 0.5. At the same structures, 16 r²SCAN levels differed in VASP by 0.04 eV, and 47 formation energies by 0.08 (root mean squares; 3 and 6% of that gap). From each method's conduction edge, 27 two-electron levels of added O, and of N, F or Cl in an O's place, lay on average 0.60 eV higher in r²SCAN than in the RPA with G₀W₀'s edge, and 0.42 higher in HSE06 (20 and 14% of G₀W₀'s gap). DD-PBE0's and HISS's differed from the RPA's by 2 and 4% of it (root mean squares). No energy or level of this defect in an amorphous film was compared with a measurement, so those and their trends with composition are unchecked. In crystals, the enthalpies of making Zn₃N₂, GaN and InN from their metals' oxides and N₂, with O₂ given off, were compared with measured ones, at 298 K and with r²SCAN's harmonic modes. HSE06's were 8% too low (0.39 eV for each N; a root mean square), which misses our bar of 0.2 eV, DD-PBE0's 8%, r²SCAN's 6% and HISS's 3%. HSE06's changes between metals were off by 22% of the measured changes, within our bar of 50%. In crystalline ZnO, the (0/−1) level's depth under the conduction edge was compared with a measured optical threshold. HSE06's was 45% too shallow (0.95 eV), which misses our bar of 0.3 eV, r²SCAN's 72%, DD-PBE0's 30% and HISS's 27%, though a threshold can overstate a level's depth. There HSE06 puts most of the neutral form's hole on N, as is observed. The level's change between oxides is unchecked. HSE06's gap of amorphous InGaZnO₄ is 21% under measured ones, and DD-PBE0's and HISS's are 8 to 9% over."], "members": [{"member": "cell 1, site 116 (InGa3)", "r²SCAN": 0.85, "HSE06": 1.74, "DD-PBE0": 2.36, "HISS": 2.13, "HSE06, relaxed": 1.77}, {"member": "cell 1, site 145 (Ga2Zn)", "r²SCAN": 0.66, "HSE06": 1.6, "DD-PBE0": 2.24, "HISS": 2.07, "HSE06, relaxed": 1.62}, {"member": "cell 2, site 167 (InGaZn)", "r²SCAN": 0.76, "HSE06": 1.68, "DD-PBE0": 2.33, "HISS": 2.15, "HSE06, relaxed": 1.71}, {"member": "cell 2, site 85 (GaZn3)", "r²SCAN": 0.62, "HSE06": 1.54, "DD-PBE0": 2.19, "HISS": 2.08, "HSE06, relaxed": 1.56}, {"member": "cell 3, site 119 (InGaZn)", "r²SCAN": 0.46, "HSE06": 1.38, "DD-PBE0": 2.02, "HISS": 1.87, "HSE06, relaxed": 1.4}, {"member": "cell 3, site 142 (In2GaZn)", "r²SCAN": 0.67, "HSE06": 1.57, "DD-PBE0": 2.2, "HISS": 1.98, "HSE06, relaxed": 1.6}, {"member": "cell 4, site 145 (In2Ga)", "r²SCAN": 1.28, "HSE06": 2.26, "DD-PBE0": 2.92, "HISS": 2.81}, {"member": "cell 4, site 157 (Ga3)", "r²SCAN": 0.55, "HSE06": 1.51, "DD-PBE0": 2.16, "HISS": 1.97, "HSE06, relaxed": 1.53}, {"member": "cell 5, site 123 (InGa2)", "r²SCAN": 0.59, "HSE06": 1.55, "DD-PBE0": 2.21, "HISS": 2.08, "HSE06, relaxed": 1.57}, {"member": "cell 5, site 78 (InGaZn2)", "r²SCAN": 0.93, "HSE06": 1.89, "DD-PBE0": 2.56, "HISS": 2.46, "HSE06, relaxed": 1.91}, {"member": "cell 6, site 122 (Ga2Zn2)", "r²SCAN": 0.87, "HSE06": 1.8, "DD-PBE0": 2.47, "HISS": 2.44, "HSE06, relaxed": 1.88}, {"member": "cell 6, site 134 (Ga2Zn)", "r²SCAN": 0.69, "HSE06": 1.61, "DD-PBE0": 2.25, "HISS": 2.11, "HSE06, relaxed": 1.69}, {"member": "cell 7, site 104 (Ga2Zn)", "r²SCAN": 0.76, "HSE06": 1.78, "DD-PBE0": 2.45, "HISS": 2.34, "HSE06, relaxed": 1.79}, {"member": "cell 7, site 80 (In2Ga)", "r²SCAN": 0.6, "HSE06": 1.56, "DD-PBE0": 2.2, "HISS": 2.03, "HSE06, relaxed": 1.58}, {"member": "cell 8, site 108 (GaZn3)", "r²SCAN": 0.86, "HSE06": 1.79, "DD-PBE0": 2.44, "HISS": 2.34, "HSE06, relaxed": 1.83}, {"member": "cell 8, site 142 (Ga3)", "r²SCAN": 0.41, "HSE06": 1.34, "DD-PBE0": 1.99, "HISS": 1.86, "HSE06, relaxed": 1.38}], "agreement": {"margin": 0.05, "all methods": {"on_each_member's_sign": {"agree": 16, "disagree": 0}, "on_each_pair's_order": {"agree": 87, "disagree": 2, "too_close_to_tell": 31}}, "HSE06 against r²SCAN": {"on_each_member's_sign": {"agree": 16, "disagree": 0}, "on_each_pair's_order": {"agree": 96, "disagree": 0, "too_close_to_tell": 24}, "mean_difference": 0.94, "mean_absolute_difference_as_percent_of_the_mean_size": 130.1, "mean_absolute_difference_in_changes_between_members_as_percent_of_their_mean_size": 15.4}, "DD-PBE0 against r²SCAN": {"on_each_member's_sign": {"agree": 16, "disagree": 0}, "on_each_pair's_order": {"agree": 93, "disagree": 1, "too_close_to_tell": 26}, "mean_difference": 1.59, "mean_absolute_difference_as_percent_of_the_mean_size": 220.0, "mean_absolute_difference_in_changes_between_members_as_percent_of_their_mean_size": 21.3}, "HISS against r²SCAN": {"on_each_member's_sign": {"agree": 16, "disagree": 0}, "on_each_pair's_order": {"agree": 90, "disagree": 2, "too_close_to_tell": 28}, "mean_difference": 1.45, "mean_absolute_difference_as_percent_of_the_mean_size": 200.3, "mean_absolute_difference_in_changes_between_members_as_percent_of_their_mean_size": 41.2}, "HSE06, relaxed against r²SCAN": {"on_each_member's_sign": {"agree": 15, "disagree": 0}, "on_each_pair's_order": {"agree": 81, "disagree": 0, "too_close_to_tell": 24}, "mean_difference": 0.969, "mean_absolute_difference_as_percent_of_the_mean_size": 141.4, "mean_absolute_difference_in_changes_between_members_as_percent_of_their_mean_size": 19.5}}}, {"quantity": "the level (+1/0) over the valence edge, in eV", "methods_and_checks": ["Plane-wave PAW DFT in our DFT code, in periodic amorphous cells of about 72 metal atoms that a learned potential quenched and r²SCAN relaxed. r²SCAN found the structures, and the hybrids are single points there. DD-PBE0 has 1/ε∞ of exact exchange, and HISS is a double range-separated hybrid. Each site is an O that was chosen at random, apart from its cell's others. \"HSE06, relaxed\" is no single point, but has each structure converged again in HSE06. At each charge DFT relaxed starting structures about the site. Where a first round of those gave a form of the wanted sort, with an even number of electrons, a learned potential proposed more. The lowest form of that sort was taken, which needn't be the lowest in the cell. Where hops were searched, it then settled, step by step, into any lower minimum that it reaches with its charge kept, either over less than 0.2 eV or, if that minimum is no hop away, by a way no higher than its lowest hop. The film wasn't annealed about it. At −1 it's the ion N³⁻ at the chosen O's site, or within 2.5 Å of it. At 0 that N has one hole, and at +1 it's bonded to a neighbouring O, wherever the two then lie. A lone N with two holes, or one that is bonded to several O, wasn't searched. A single hole counts as trapped if two atoms have at least 0.45 of its spin in r²SCAN, by Hirshfeld's moments. r²SCAN tends to spread a hole, and to distort the film too little about it. It may find none where a hybrid would, and the hybrids' single points may bind one too weakly. That, or a missed form, would make the correlation energy U too low. A formation energy has the Fermi level at the same method's conduction edge, counts N from ½N₂ and O from ½O₂ at rest, and has Kumagai and Oba's correction for a charge's images. A level (q/q′) is the Fermi level at which those charges' lowest forms tie. Unless they say otherwise, levels are counted from the same method's conduction edge in the perfect cell, with its atoms at rest, so a positive one is in the band. The valence edge is that cell's highest filled level, and a level under it means that the holes would rather be in the band. Two charges' forms may lie at different places, and what is calculated from both then includes the energy of that move. A site that has no such form, as one that traps nothing, has no value. At 30 sites of ten such defects in three compositions, r²SCAN's search was repeated with up to twice the starts and other random shakes. Of their 55 forms, 51 kept their energy within 0.05 eV. The other four differed by 0.3 to 0.5 eV (20 to 35% of r²SCAN's mean gap), two each way, so a search can miss a lower form. In cells four times as large, relaxed again in r²SCAN at the lower cutoff and with no new search, 55 formation energies moved by 0.13 eV, and 39 levels by 0.12 (root mean squares; both about 9% of that gap). Those of charged added O, of two holes and of two trapped electrons moved by up to 0.5. At the same structures, 16 r²SCAN levels differed in VASP by 0.04 eV, and 47 formation energies by 0.08 (root mean squares; 3 and 6% of that gap). From each method's conduction edge, 27 two-electron levels of added O, and of N, F or Cl in an O's place, lay on average 0.60 eV higher in r²SCAN than in the RPA with G₀W₀'s edge, and 0.42 higher in HSE06 (20 and 14% of G₀W₀'s gap). DD-PBE0's and HISS's differed from the RPA's by 2 and 4% of it (root mean squares). No energy or level of this defect in an amorphous film was compared with a measurement, so those and their trends with composition are unchecked. In crystals, the enthalpies of making Zn₃N₂, GaN and InN from their metals' oxides and N₂, with O₂ given off, were compared with measured ones, at 298 K and with r²SCAN's harmonic modes. HSE06's were 8% too low (0.39 eV for each N; a root mean square), which misses our bar of 0.2 eV, DD-PBE0's 8%, r²SCAN's 6% and HISS's 3%. HSE06's changes between metals were off by 22% of the measured changes, within our bar of 50%. In crystalline ZnO, the (0/−1) level's depth under the conduction edge was compared with a measured optical threshold. HSE06's was 45% too shallow (0.95 eV), which misses our bar of 0.3 eV, r²SCAN's 72%, DD-PBE0's 30% and HISS's 27%, though a threshold can overstate a level's depth. There HSE06 puts most of the neutral form's hole on N, as is observed. The level's change between oxides is unchecked. HSE06's gap of amorphous InGaZnO₄ is 21% under measured ones, and DD-PBE0's and HISS's are 8 to 9% over."], "members": [{"member": "cell 1, site 116 (InGa3)", "note": "Its charges' forms lie 2.1 Å apart.", "r²SCAN": 1.04, "HSE06": 2.1, "DD-PBE0": 2.69, "HISS": 2.34, "HSE06, relaxed": 2.13}, {"member": "cell 1, site 145 (Ga2Zn)", "r²SCAN": 0.45, "HSE06": 1.48, "DD-PBE0": 2.04, "HISS": 1.68, "HSE06, relaxed": 1.51}, {"member": "cell 2, site 167 (InGaZn)", "note": "Its charges' forms lie 2.2 Å apart.", "r²SCAN": 0.35, "HSE06": 1.34, "DD-PBE0": 1.92, "HISS": 1.54, "HSE06, relaxed": 1.37}, {"member": "cell 2, site 85 (GaZn3)", "r²SCAN": 0.5, "HSE06": 1.69, "DD-PBE0": 2.37, "HISS": 2.28, "HSE06, relaxed": 1.72}, {"member": "cell 3, site 119 (InGaZn)", "r²SCAN": 0.16, "HSE06": 1.22, "DD-PBE0": 1.83, "HISS": 1.6}, {"member": "cell 3, site 142 (In2GaZn)", "r²SCAN": 0.21, "HSE06": 1.21, "DD-PBE0": 1.78, "HISS": 1.39, "HSE06, relaxed": 1.26}, {"member": "cell 4, site 145 (In2Ga)", "r²SCAN": 1.26, "HSE06": 2.35, "DD-PBE0": 2.95, "HISS": 2.69, "HSE06, relaxed": 2.38}, {"member": "cell 4, site 157 (Ga3)", "r²SCAN": 0.06, "HSE06": 1.13, "DD-PBE0": 1.74, "HISS": 1.41, "HSE06, relaxed": 1.16}, {"member": "cell 5, site 123 (InGa2)", "r²SCAN": 0.88, "HSE06": 2.02, "DD-PBE0": 2.66, "HISS": 2.48, "HSE06, relaxed": 2.03}, {"member": "cell 5, site 78 (InGaZn2)", "note": "Its charges' forms lie 2.4 Å apart.", "r²SCAN": 0.88, "HSE06": 2.01, "DD-PBE0": 2.65, "HISS": 2.47, "HSE06, relaxed": 2.01}, {"member": "cell 6, site 122 (Ga2Zn2)", "r²SCAN": 1.09, "HSE06": 2.19, "DD-PBE0": 2.83, "HISS": 2.75, "HSE06, relaxed": 2.27}, {"member": "cell 6, site 134 (Ga2Zn)", "r²SCAN": 0.55, "HSE06": 1.6, "DD-PBE0": 2.19, "HISS": 1.9, "HSE06, relaxed": 1.68}, {"member": "cell 7, site 104 (Ga2Zn)", "r²SCAN": 0.54, "HSE06": 1.67, "DD-PBE0": 2.28, "HISS": 2.0, "HSE06, relaxed": 1.69}, {"member": "cell 7, site 80 (In2Ga)", "r²SCAN": -0.05, "HSE06": 0.9, "DD-PBE0": 1.46, "HISS": 1.04, "HSE06, relaxed": 0.93}, {"member": "cell 8, site 108 (GaZn3)", "r²SCAN": 0.92, "HSE06": 2.07, "DD-PBE0": 2.71, "HISS": 2.56, "HSE06, relaxed": 2.12}, {"member": "cell 8, site 142 (Ga3)", "r²SCAN": 0.26, "HSE06": 1.36, "DD-PBE0": 1.99, "HISS": 1.8, "HSE06, relaxed": 1.4}], "agreement": {"margin": 0.05, "all methods": {"on_each_member's_sign": {"agree": 15, "disagree": 0, "too_close_to_tell": 1}, "on_each_pair's_order": {"agree": 102, "disagree": 7, "too_close_to_tell": 11}}, "HSE06 against r²SCAN": {"on_each_member's_sign": {"agree": 15, "disagree": 0, "too_close_to_tell": 1}, "on_each_pair's_order": {"agree": 108, "disagree": 0, "too_close_to_tell": 12}, "mean_difference": 1.08, "mean_absolute_difference_as_percent_of_the_mean_size": 187.4, "mean_absolute_difference_in_changes_between_members_as_percent_of_their_mean_size": 16.0}, "DD-PBE0 against r²SCAN": {"on_each_member's_sign": {"agree": 15, "disagree": 0, "too_close_to_tell": 1}, "on_each_pair's_order": {"agree": 104, "disagree": 1, "too_close_to_tell": 15}, "mean_difference": 1.69, "mean_absolute_difference_as_percent_of_the_mean_size": 293.4, "mean_absolute_difference_in_changes_between_members_as_percent_of_their_mean_size": 24.0}, "HISS against r²SCAN": {"on_each_member's_sign": {"agree": 15, "disagree": 0, "too_close_to_tell": 1}, "on_each_pair's_order": {"agree": 102, "disagree": 7, "too_close_to_tell": 11}, "mean_difference": 1.43, "mean_absolute_difference_as_percent_of_the_mean_size": 248.2, "mean_absolute_difference_in_changes_between_members_as_percent_of_their_mean_size": 49.9}, "HSE06, relaxed against r²SCAN": {"on_each_member's_sign": {"agree": 14, "disagree": 0, "too_close_to_tell": 1}, "on_each_pair's_order": {"agree": 94, "disagree": 0, "too_close_to_tell": 11}, "mean_difference": 1.11, "mean_absolute_difference_as_percent_of_the_mean_size": 185.0, "mean_absolute_difference_in_changes_between_members_as_percent_of_their_mean_size": 16.4}}}, {"quantity": "the level (0/−1) over the valence edge, in eV", "methods_and_checks": ["Plane-wave PAW DFT in our DFT code, in periodic amorphous cells of about 72 metal atoms that a learned potential quenched and r²SCAN relaxed. r²SCAN found the structures, and the hybrids are single points there. DD-PBE0 has 1/ε∞ of exact exchange, and HISS is a double range-separated hybrid. Each site is an O that was chosen at random, apart from its cell's others. \"HSE06, relaxed\" is no single point, but has each structure converged again in HSE06. At each charge DFT relaxed starting structures about the site. Where a first round of those gave a form of the wanted sort, with an even number of electrons, a learned potential proposed more. The lowest form of that sort was taken, which needn't be the lowest in the cell. Where hops were searched, it then settled, step by step, into any lower minimum that it reaches with its charge kept, either over less than 0.2 eV or, if that minimum is no hop away, by a way no higher than its lowest hop. The film wasn't annealed about it. At −1 it's the ion N³⁻ at the chosen O's site, or within 2.5 Å of it. At 0 that N has one hole, and at +1 it's bonded to a neighbouring O, wherever the two then lie. A lone N with two holes, or one that is bonded to several O, wasn't searched. A single hole counts as trapped if two atoms have at least 0.45 of its spin in r²SCAN, by Hirshfeld's moments. r²SCAN tends to spread a hole, and to distort the film too little about it. It may find none where a hybrid would, and the hybrids' single points may bind one too weakly. That, or a missed form, would make the correlation energy U too low. A formation energy has the Fermi level at the same method's conduction edge, counts N from ½N₂ and O from ½O₂ at rest, and has Kumagai and Oba's correction for a charge's images. A level (q/q′) is the Fermi level at which those charges' lowest forms tie. Unless they say otherwise, levels are counted from the same method's conduction edge in the perfect cell, with its atoms at rest, so a positive one is in the band. The valence edge is that cell's highest filled level, and a level under it means that the holes would rather be in the band. Two charges' forms may lie at different places, and what is calculated from both then includes the energy of that move. A site that has no such form, as one that traps nothing, has no value. At 30 sites of ten such defects in three compositions, r²SCAN's search was repeated with up to twice the starts and other random shakes. Of their 55 forms, 51 kept their energy within 0.05 eV. The other four differed by 0.3 to 0.5 eV (20 to 35% of r²SCAN's mean gap), two each way, so a search can miss a lower form. In cells four times as large, relaxed again in r²SCAN at the lower cutoff and with no new search, 55 formation energies moved by 0.13 eV, and 39 levels by 0.12 (root mean squares; both about 9% of that gap). Those of charged added O, of two holes and of two trapped electrons moved by up to 0.5. At the same structures, 16 r²SCAN levels differed in VASP by 0.04 eV, and 47 formation energies by 0.08 (root mean squares; 3 and 6% of that gap). From each method's conduction edge, 27 two-electron levels of added O, and of N, F or Cl in an O's place, lay on average 0.60 eV higher in r²SCAN than in the RPA with G₀W₀'s edge, and 0.42 higher in HSE06 (20 and 14% of G₀W₀'s gap). DD-PBE0's and HISS's differed from the RPA's by 2 and 4% of it (root mean squares). No energy or level of this defect in an amorphous film was compared with a measurement, so those and their trends with composition are unchecked. In crystals, the enthalpies of making Zn₃N₂, GaN and InN from their metals' oxides and N₂, with O₂ given off, were compared with measured ones, at 298 K and with r²SCAN's harmonic modes. HSE06's were 8% too low (0.39 eV for each N; a root mean square), which misses our bar of 0.2 eV, DD-PBE0's 8%, r²SCAN's 6% and HISS's 3%. HSE06's changes between metals were off by 22% of the measured changes, within our bar of 50%. In crystalline ZnO, the (0/−1) level's depth under the conduction edge was compared with a measured optical threshold. HSE06's was 45% too shallow (0.95 eV), which misses our bar of 0.3 eV, r²SCAN's 72%, DD-PBE0's 30% and HISS's 27%, though a threshold can overstate a level's depth. There HSE06 puts most of the neutral form's hole on N, as is observed. The level's change between oxides is unchecked. HSE06's gap of amorphous InGaZnO₄ is 21% under measured ones, and DD-PBE0's and HISS's are 8 to 9% over."], "members": [{"member": "cell 1, site 116 (InGa3)", "r²SCAN": 0.65, "HSE06": 1.38, "DD-PBE0": 2.03, "HISS": 1.91, "HSE06, relaxed": 1.42}, {"member": "cell 1, site 145 (Ga2Zn)", "r²SCAN": 0.88, "HSE06": 1.72, "DD-PBE0": 2.43, "HISS": 2.47, "HSE06, relaxed": 1.74}, {"member": "cell 2, site 167 (InGaZn)", "r²SCAN": 1.17, "HSE06": 2.03, "DD-PBE0": 2.74, "HISS": 2.76, "HSE06, relaxed": 2.05}, {"member": "cell 2, site 85 (GaZn3)", "r²SCAN": 0.74, "HSE06": 1.38, "DD-PBE0": 2.01, "HISS": 1.88, "HSE06, relaxed": 1.41}, {"member": "cell 3, site 119 (InGaZn)", "r²SCAN": 0.77, "HSE06": 1.54, "DD-PBE0": 2.21, "HISS": 2.14}, {"member": "cell 3, site 142 (In2GaZn)", "r²SCAN": 1.12, "HSE06": 1.92, "DD-PBE0": 2.61, "HISS": 2.56, "HSE06, relaxed": 1.95}, {"member": "cell 4, site 145 (In2Ga)", "r²SCAN": 1.31, "HSE06": 2.17, "DD-PBE0": 2.89, "HISS": 2.93}, {"member": "cell 4, site 157 (Ga3)", "r²SCAN": 1.04, "HSE06": 1.89, "DD-PBE0": 2.58, "HISS": 2.53, "HSE06, relaxed": 1.91}, {"member": "cell 5, site 123 (InGa2)", "r²SCAN": 0.3, "HSE06": 1.08, "DD-PBE0": 1.75, "HISS": 1.68, "HSE06, relaxed": 1.11}, {"member": "cell 5, site 78 (InGaZn2)", "r²SCAN": 0.99, "HSE06": 1.78, "DD-PBE0": 2.47, "HISS": 2.45, "HSE06, relaxed": 1.8}, {"member": "cell 6, site 122 (Ga2Zn2)", "r²SCAN": 0.65, "HSE06": 1.42, "DD-PBE0": 2.11, "HISS": 2.13, "HSE06, relaxed": 1.49}, {"member": "cell 6, site 134 (Ga2Zn)", "r²SCAN": 0.84, "HSE06": 1.62, "DD-PBE0": 2.32, "HISS": 2.32, "HSE06, relaxed": 1.7}, {"member": "cell 7, site 104 (Ga2Zn)", "r²SCAN": 0.99, "HSE06": 1.88, "DD-PBE0": 2.62, "HISS": 2.68, "HSE06, relaxed": 1.89}, {"member": "cell 7, site 80 (In2Ga)", "r²SCAN": 1.24, "HSE06": 2.21, "DD-PBE0": 2.95, "HISS": 3.02, "HSE06, relaxed": 2.23}, {"member": "cell 8, site 108 (GaZn3)", "r²SCAN": 0.79, "HSE06": 1.51, "DD-PBE0": 2.17, "HISS": 2.12, "HSE06, relaxed": 1.55}, {"member": "cell 8, site 142 (Ga3)", "r²SCAN": 0.56, "HSE06": 1.32, "DD-PBE0": 1.99, "HISS": 1.93, "HSE06, relaxed": 1.36}], "agreement": {"margin": 0.05, "all methods": {"on_each_member's_sign": {"agree": 16, "disagree": 0}, "on_each_pair's_order": {"agree": 100, "disagree": 3, "too_close_to_tell": 17}}, "HSE06 against r²SCAN": {"on_each_member's_sign": {"agree": 16, "disagree": 0}, "on_each_pair's_order": {"agree": 105, "disagree": 0, "too_close_to_tell": 15}, "mean_difference": 0.801, "mean_absolute_difference_as_percent_of_the_mean_size": 91.2, "mean_absolute_difference_in_changes_between_members_as_percent_of_their_mean_size": 27.7}, "DD-PBE0 against r²SCAN": {"on_each_member's_sign": {"agree": 16, "disagree": 0}, "on_each_pair's_order": {"agree": 102, "disagree": 2, "too_close_to_tell": 16}, "mean_difference": 1.49, "mean_absolute_difference_as_percent_of_the_mean_size": 169.8, "mean_absolute_difference_in_changes_between_members_as_percent_of_their_mean_size": 38.7}, "HISS against r²SCAN": {"on_each_member's_sign": {"agree": 16, "disagree": 0}, "on_each_pair's_order": {"agree": 100, "disagree": 3, "too_close_to_tell": 17}, "mean_difference": 1.47, "mean_absolute_difference_as_percent_of_the_mean_size": 167.2, "mean_absolute_difference_in_changes_between_members_as_percent_of_their_mean_size": 59.8}, "HSE06, relaxed against r²SCAN": {"on_each_member's_sign": {"agree": 14, "disagree": 0}, "on_each_pair's_order": {"agree": 79, "disagree": 1, "too_close_to_tell": 11}, "mean_difference": 0.832, "mean_absolute_difference_as_percent_of_the_mean_size": 97.4, "mean_absolute_difference_in_changes_between_members_as_percent_of_their_mean_size": 27.3}}}, {"quantity": "the correlation energy U, which is the second electron's level less the first's, in eV", "methods_and_checks": ["Plane-wave PAW DFT in our DFT code, in periodic amorphous cells of about 72 metal atoms that a learned potential quenched and r²SCAN relaxed. r²SCAN found the structures, and the hybrids are single points there. DD-PBE0 has 1/ε∞ of exact exchange, and HISS is a double range-separated hybrid. Each site is an O that was chosen at random, apart from its cell's others. \"HSE06, relaxed\" is no single point, but has each structure converged again in HSE06. At each charge DFT relaxed starting structures about the site. Where a first round of those gave a form of the wanted sort, with an even number of electrons, a learned potential proposed more. The lowest form of that sort was taken, which needn't be the lowest in the cell. Where hops were searched, it then settled, step by step, into any lower minimum that it reaches with its charge kept, either over less than 0.2 eV or, if that minimum is no hop away, by a way no higher than its lowest hop. The film wasn't annealed about it. At −1 it's the ion N³⁻ at the chosen O's site, or within 2.5 Å of it. At 0 that N has one hole, and at +1 it's bonded to a neighbouring O, wherever the two then lie. A lone N with two holes, or one that is bonded to several O, wasn't searched. A single hole counts as trapped if two atoms have at least 0.45 of its spin in r²SCAN, by Hirshfeld's moments. r²SCAN tends to spread a hole, and to distort the film too little about it. It may find none where a hybrid would, and the hybrids' single points may bind one too weakly. That, or a missed form, would make the correlation energy U too low. A formation energy has the Fermi level at the same method's conduction edge, counts N from ½N₂ and O from ½O₂ at rest, and has Kumagai and Oba's correction for a charge's images. A level (q/q′) is the Fermi level at which those charges' lowest forms tie. Unless they say otherwise, levels are counted from the same method's conduction edge in the perfect cell, with its atoms at rest, so a positive one is in the band. The valence edge is that cell's highest filled level, and a level under it means that the holes would rather be in the band. Two charges' forms may lie at different places, and what is calculated from both then includes the energy of that move. A site that has no such form, as one that traps nothing, has no value. At 30 sites of ten such defects in three compositions, r²SCAN's search was repeated with up to twice the starts and other random shakes. Of their 55 forms, 51 kept their energy within 0.05 eV. The other four differed by 0.3 to 0.5 eV (20 to 35% of r²SCAN's mean gap), two each way, so a search can miss a lower form. In cells four times as large, relaxed again in r²SCAN at the lower cutoff and with no new search, 55 formation energies moved by 0.13 eV, and 39 levels by 0.12 (root mean squares; both about 9% of that gap). Those of charged added O, of two holes and of two trapped electrons moved by up to 0.5. At the same structures, 16 r²SCAN levels differed in VASP by 0.04 eV, and 47 formation energies by 0.08 (root mean squares; 3 and 6% of that gap). From each method's conduction edge, 27 two-electron levels of added O, and of N, F or Cl in an O's place, lay on average 0.60 eV higher in r²SCAN than in the RPA with G₀W₀'s edge, and 0.42 higher in HSE06 (20 and 14% of G₀W₀'s gap). DD-PBE0's and HISS's differed from the RPA's by 2 and 4% of it (root mean squares). No energy or level of this defect in an amorphous film was compared with a measurement, so those and their trends with composition are unchecked. In crystals, the enthalpies of making Zn₃N₂, GaN and InN from their metals' oxides and N₂, with O₂ given off, were compared with measured ones, at 298 K and with r²SCAN's harmonic modes. HSE06's were 8% too low (0.39 eV for each N; a root mean square), which misses our bar of 0.2 eV, DD-PBE0's 8%, r²SCAN's 6% and HISS's 3%. HSE06's changes between metals were off by 22% of the measured changes, within our bar of 50%. In crystalline ZnO, the (0/−1) level's depth under the conduction edge was compared with a measured optical threshold. HSE06's was 45% too shallow (0.95 eV), which misses our bar of 0.3 eV, r²SCAN's 72%, DD-PBE0's 30% and HISS's 27%, though a threshold can overstate a level's depth. There HSE06 puts most of the neutral form's hole on N, as is observed. The level's change between oxides is unchecked. HSE06's gap of amorphous InGaZnO₄ is 21% under measured ones, and DD-PBE0's and HISS's are 8 to 9% over."], "members": [{"member": "cell 1, site 116 (InGa3)", "note": "Its charges' forms lie up to 2.1 Å apart.", "r²SCAN": -0.39, "HSE06": -0.72, "DD-PBE0": -0.66, "HISS": -0.43, "HSE06, relaxed": -0.71}, {"member": "cell 1, site 145 (Ga2Zn)", "r²SCAN": 0.44, "HSE06": 0.24, "DD-PBE0": 0.39, "HISS": 0.79, "HSE06, relaxed": 0.23}, {"member": "cell 2, site 167 (InGaZn)", "note": "Its charges' forms lie up to 2.2 Å apart.", "r²SCAN": 0.82, "HSE06": 0.69, "DD-PBE0": 0.82, "HISS": 1.22, "HSE06, relaxed": 0.67}, {"member": "cell 2, site 85 (GaZn3)", "r²SCAN": 0.24, "HSE06": -0.32, "DD-PBE0": -0.36, "HISS": -0.4, "HSE06, relaxed": -0.31}, {"member": "cell 3, site 119 (InGaZn)", "r²SCAN": 0.61, "HSE06": 0.32, "DD-PBE0": 0.38, "HISS": 0.55}, {"member": "cell 3, site 142 (In2GaZn)", "r²SCAN": 0.92, "HSE06": 0.71, "DD-PBE0": 0.83, "HISS": 1.17, "HSE06, relaxed": 0.69}, {"member": "cell 4, site 145 (In2Ga)", "r²SCAN": 0.06, "HSE06": -0.19, "DD-PBE0": -0.06, "HISS": 0.24}, {"member": "cell 4, site 157 (Ga3)", "r²SCAN": 0.98, "HSE06": 0.76, "DD-PBE0": 0.84, "HISS": 1.12, "HSE06, relaxed": 0.75}, {"member": "cell 5, site 123 (InGa2)", "r²SCAN": -0.58, "HSE06": -0.94, "DD-PBE0": -0.91, "HISS": -0.81, "HSE06, relaxed": -0.93}, {"member": "cell 5, site 78 (InGaZn2)", "note": "Its charges' forms lie up to 2.4 Å apart.", "r²SCAN": 0.11, "HSE06": -0.23, "DD-PBE0": -0.18, "HISS": -0.02, "HSE06, relaxed": -0.21}, {"member": "cell 6, site 122 (Ga2Zn2)", "r²SCAN": -0.44, "HSE06": -0.77, "DD-PBE0": -0.72, "HISS": -0.62, "HSE06, relaxed": -0.77}, {"member": "cell 6, site 134 (Ga2Zn)", "r²SCAN": 0.29, "HSE06": 0.03, "DD-PBE0": 0.13, "HISS": 0.41, "HSE06, relaxed": 0.02}, {"member": "cell 7, site 104 (Ga2Zn)", "r²SCAN": 0.46, "HSE06": 0.22, "DD-PBE0": 0.34, "HISS": 0.68, "HSE06, relaxed": 0.2}, {"member": "cell 7, site 80 (In2Ga)", "r²SCAN": 1.29, "HSE06": 1.31, "DD-PBE0": 1.49, "HISS": 1.98, "HSE06, relaxed": 1.3}, {"member": "cell 8, site 108 (GaZn3)", "r²SCAN": -0.13, "HSE06": -0.57, "DD-PBE0": -0.54, "HISS": -0.45, "HSE06, relaxed": -0.57}, {"member": "cell 8, site 142 (Ga3)", "r²SCAN": 0.3, "HSE06": -0.04, "DD-PBE0": 0.0, "HISS": 0.13, "HSE06, relaxed": -0.05}], "agreement": {"margin": 0.05, "all methods": {"on_each_member's_sign": {"agree": 11, "disagree": 3, "too_close_to_tell": 2}, "on_each_pair's_order": {"agree": 104, "disagree": 6, "too_close_to_tell": 10}}, "HSE06 against r²SCAN": {"on_each_member's_sign": {"agree": 11, "disagree": 3, "too_close_to_tell": 2}, "on_each_pair's_order": {"agree": 111, "disagree": 2, "too_close_to_tell": 7}, "mean_difference": -0.28, "mean_absolute_difference_as_percent_of_the_mean_size": 56.1, "mean_absolute_difference_in_changes_between_members_as_percent_of_their_mean_size": 22.8}, "DD-PBE0 against r²SCAN": {"on_each_member's_sign": {"agree": 12, "disagree": 3, "too_close_to_tell": 1}, "on_each_pair's_order": {"agree": 108, "disagree": 2, "too_close_to_tell": 10}, "mean_difference": -0.199, "mean_absolute_difference_as_percent_of_the_mean_size": 44.5, "mean_absolute_difference_in_changes_between_members_as_percent_of_their_mean_size": 32.7}, "HISS against r²SCAN": {"on_each_member's_sign": {"agree": 14, "disagree": 1, "too_close_to_tell": 1}, "on_each_pair's_order": {"agree": 104, "disagree": 6, "too_close_to_tell": 10}, "mean_difference": 0.0363, "mean_absolute_difference_as_percent_of_the_mean_size": 51.1, "mean_absolute_difference_in_changes_between_members_as_percent_of_their_mean_size": 58.9}, "HSE06, relaxed against r²SCAN": {"on_each_member's_sign": {"agree": 10, "disagree": 2, "too_close_to_tell": 2}, "on_each_pair's_order": {"agree": 85, "disagree": 1, "too_close_to_tell": 5}, "mean_difference": -0.286, "mean_absolute_difference_as_percent_of_the_mean_size": 54.4, "mean_absolute_difference_in_changes_between_members_as_percent_of_their_mean_size": 21.9}}}, {"quantity": "the formation energy at charge +1, in eV", "methods_and_checks": ["Plane-wave PAW DFT in our DFT code, in periodic amorphous cells of about 72 metal atoms that a learned potential quenched and r²SCAN relaxed. r²SCAN found the structures, and the hybrids are single points there. DD-PBE0 has 1/ε∞ of exact exchange, and HISS is a double range-separated hybrid. Each site is an O that was chosen at random, apart from its cell's others. \"HSE06, relaxed\" is no single point, but has each structure converged again in HSE06. At each charge DFT relaxed starting structures about the site. Where a first round of those gave a form of the wanted sort, with an even number of electrons, a learned potential proposed more. The lowest form of that sort was taken, which needn't be the lowest in the cell. Where hops were searched, it then settled, step by step, into any lower minimum that it reaches with its charge kept, either over less than 0.2 eV or, if that minimum is no hop away, by a way no higher than its lowest hop. The film wasn't annealed about it. At −1 it's the ion N³⁻ at the chosen O's site, or within 2.5 Å of it. At 0 that N has one hole, and at +1 it's bonded to a neighbouring O, wherever the two then lie. A lone N with two holes, or one that is bonded to several O, wasn't searched. A single hole counts as trapped if two atoms have at least 0.45 of its spin in r²SCAN, by Hirshfeld's moments. r²SCAN tends to spread a hole, and to distort the film too little about it. It may find none where a hybrid would, and the hybrids' single points may bind one too weakly. That, or a missed form, would make the correlation energy U too low. A formation energy has the Fermi level at the same method's conduction edge, counts N from ½N₂ and O from ½O₂ at rest, and has Kumagai and Oba's correction for a charge's images. A level (q/q′) is the Fermi level at which those charges' lowest forms tie. Unless they say otherwise, levels are counted from the same method's conduction edge in the perfect cell, with its atoms at rest, so a positive one is in the band. The valence edge is that cell's highest filled level, and a level under it means that the holes would rather be in the band. Two charges' forms may lie at different places, and what is calculated from both then includes the energy of that move. A site that has no such form, as one that traps nothing, has no value. At 30 sites of ten such defects in three compositions, r²SCAN's search was repeated with up to twice the starts and other random shakes. Of their 55 forms, 51 kept their energy within 0.05 eV. The other four differed by 0.3 to 0.5 eV (20 to 35% of r²SCAN's mean gap), two each way, so a search can miss a lower form. In cells four times as large, relaxed again in r²SCAN at the lower cutoff and with no new search, 55 formation energies moved by 0.13 eV, and 39 levels by 0.12 (root mean squares; both about 9% of that gap). Those of charged added O, of two holes and of two trapped electrons moved by up to 0.5. At the same structures, 16 r²SCAN levels differed in VASP by 0.04 eV, and 47 formation energies by 0.08 (root mean squares; 3 and 6% of that gap). From each method's conduction edge, 27 two-electron levels of added O, and of N, F or Cl in an O's place, lay on average 0.60 eV higher in r²SCAN than in the RPA with G₀W₀'s edge, and 0.42 higher in HSE06 (20 and 14% of G₀W₀'s gap). DD-PBE0's and HISS's differed from the RPA's by 2 and 4% of it (root mean squares). No energy or level of this defect in an amorphous film was compared with a measurement, so those and their trends with composition are unchecked. In crystals, the enthalpies of making Zn₃N₂, GaN and InN from their metals' oxides and N₂, with O₂ given off, were compared with measured ones, at 298 K and with r²SCAN's harmonic modes. HSE06's were 8% too low (0.39 eV for each N; a root mean square), which misses our bar of 0.2 eV, DD-PBE0's 8%, r²SCAN's 6% and HISS's 3%. HSE06's changes between metals were off by 22% of the measured changes, within our bar of 50%. In crystalline ZnO, the (0/−1) level's depth under the conduction edge was compared with a measured optical threshold. HSE06's was 45% too shallow (0.95 eV), which misses our bar of 0.3 eV, r²SCAN's 72%, DD-PBE0's 30% and HISS's 27%, though a threshold can overstate a level's depth. There HSE06 puts most of the neutral form's hole on N, as is observed. The level's change between oxides is unchecked. HSE06's gap of amorphous InGaZnO₄ is 21% under measured ones, and DD-PBE0's and HISS's are 8 to 9% over."], "members": [{"member": "cell 1, site 116 (InGa3)", "r²SCAN": 5.42, "HSE06": 5.62, "DD-PBE0": 6.19, "HISS": 6.42, "HSE06, relaxed": 5.64}, {"member": "cell 1, site 145 (Ga2Zn)", "r²SCAN": 5.71, "HSE06": 5.95, "DD-PBE0": 6.52, "HISS": 6.72, "HSE06, relaxed": 5.98}, {"member": "cell 2, site 167 (InGaZn)", "r²SCAN": 5.66, "HSE06": 5.91, "DD-PBE0": 6.47, "HISS": 6.69, "HSE06, relaxed": 5.92}, {"member": "cell 2, site 85 (GaZn3)", "r²SCAN": 5.85, "HSE06": 6.1, "DD-PBE0": 6.66, "HISS": 6.84, "HSE06, relaxed": 6.11}, {"member": "cell 3, site 119 (InGaZn)", "r²SCAN": 6.0, "HSE06": 6.22, "DD-PBE0": 6.76, "HISS": 6.88, "HSE06, relaxed": 6.25}, {"member": "cell 3, site 142 (In2GaZn)", "r²SCAN": 6.12, "HSE06": 6.36, "DD-PBE0": 6.94, "HISS": 7.2, "HSE06, relaxed": 6.37}, {"member": "cell 4, site 145 (In2Ga)", "r²SCAN": 5.2, "HSE06": 5.33, "DD-PBE0": 5.87, "HISS": 5.97, "HSE06, relaxed": 5.34}, {"member": "cell 4, site 157 (Ga3)", "r²SCAN": 6.11, "HSE06": 6.32, "DD-PBE0": 6.85, "HISS": 6.99, "HSE06, relaxed": 6.33}, {"member": "cell 5, site 123 (InGa2)", "r²SCAN": 5.75, "HSE06": 5.91, "DD-PBE0": 6.44, "HISS": 6.57, "HSE06, relaxed": 5.92}, {"member": "cell 5, site 78 (InGaZn2)", "r²SCAN": 5.48, "HSE06": 5.71, "DD-PBE0": 6.25, "HISS": 6.38, "HSE06, relaxed": 5.73}, {"member": "cell 6, site 122 (Ga2Zn2)", "r²SCAN": 5.12, "HSE06": 5.25, "DD-PBE0": 5.76, "HISS": 5.75, "HSE06, relaxed": 5.3}, {"member": "cell 6, site 134 (Ga2Zn)", "r²SCAN": 5.81, "HSE06": 5.97, "DD-PBE0": 6.52, "HISS": 6.71, "HSE06, relaxed": 6.01}, {"member": "cell 7, site 104 (Ga2Zn)", "r²SCAN": 5.52, "HSE06": 5.7, "DD-PBE0": 6.23, "HISS": 6.36, "HSE06, relaxed": 5.71}, {"member": "cell 7, site 80 (In2Ga)", "r²SCAN": 6.27, "HSE06": 6.56, "DD-PBE0": 7.14, "HISS": 7.4, "HSE06, relaxed": 6.57}, {"member": "cell 8, site 108 (GaZn3)", "r²SCAN": 5.57, "HSE06": 5.73, "DD-PBE0": 6.27, "HISS": 6.36, "HSE06, relaxed": 5.74}, {"member": "cell 8, site 142 (Ga3)", "r²SCAN": 5.67, "HSE06": 5.81, "DD-PBE0": 6.32, "HISS": 6.39, "HSE06, relaxed": 5.82}], "agreement": {"margin": 0.05, "all methods": {"on_each_member's_sign": {"agree": 16, "disagree": 0}, "on_each_pair's_order": {"agree": 99, "disagree": 3, "too_close_to_tell": 18}}, "HSE06 against r²SCAN": {"on_each_member's_sign": {"agree": 16, "disagree": 0}, "on_each_pair's_order": {"agree": 109, "disagree": 0, "too_close_to_tell": 11}, "mean_difference": 0.199, "mean_absolute_difference_as_percent_of_the_mean_size": 3.5, "mean_absolute_difference_in_changes_between_members_as_percent_of_their_mean_size": 15.3}, "DD-PBE0 against r²SCAN": {"on_each_member's_sign": {"agree": 16, "disagree": 0}, "on_each_pair's_order": {"agree": 106, "disagree": 0, "too_close_to_tell": 14}, "mean_difference": 0.746, "mean_absolute_difference_as_percent_of_the_mean_size": 13.1, "mean_absolute_difference_in_changes_between_members_as_percent_of_their_mean_size": 21.1}, "HISS against r²SCAN": {"on_each_member's_sign": {"agree": 16, "disagree": 0}, "on_each_pair's_order": {"agree": 100, "disagree": 3, "too_close_to_tell": 17}, "mean_difference": 0.898, "mean_absolute_difference_as_percent_of_the_mean_size": 15.7, "mean_absolute_difference_in_changes_between_members_as_percent_of_their_mean_size": 42.2}, "HSE06, relaxed against r²SCAN": {"on_each_member's_sign": {"agree": 16, "disagree": 0}, "on_each_pair's_order": {"agree": 108, "disagree": 0, "too_close_to_tell": 12}, "mean_difference": 0.218, "mean_absolute_difference_as_percent_of_the_mean_size": 3.8, "mean_absolute_difference_in_changes_between_members_as_percent_of_their_mean_size": 14.8}}}, {"quantity": "the formation energy at charge 0, in eV", "methods_and_checks": ["Plane-wave PAW DFT in our DFT code, in periodic amorphous cells of about 72 metal atoms that a learned potential quenched and r²SCAN relaxed. r²SCAN found the structures, and the hybrids are single points there. DD-PBE0 has 1/ε∞ of exact exchange, and HISS is a double range-separated hybrid. Each site is an O that was chosen at random, apart from its cell's others. \"HSE06, relaxed\" is no single point, but has each structure converged again in HSE06. At each charge DFT relaxed starting structures about the site. Where a first round of those gave a form of the wanted sort, with an even number of electrons, a learned potential proposed more. The lowest form of that sort was taken, which needn't be the lowest in the cell. Where hops were searched, it then settled, step by step, into any lower minimum that it reaches with its charge kept, either over less than 0.2 eV or, if that minimum is no hop away, by a way no higher than its lowest hop. The film wasn't annealed about it. At −1 it's the ion N³⁻ at the chosen O's site, or within 2.5 Å of it. At 0 that N has one hole, and at +1 it's bonded to a neighbouring O, wherever the two then lie. A lone N with two holes, or one that is bonded to several O, wasn't searched. A single hole counts as trapped if two atoms have at least 0.45 of its spin in r²SCAN, by Hirshfeld's moments. r²SCAN tends to spread a hole, and to distort the film too little about it. It may find none where a hybrid would, and the hybrids' single points may bind one too weakly. That, or a missed form, would make the correlation energy U too low. A formation energy has the Fermi level at the same method's conduction edge, counts N from ½N₂ and O from ½O₂ at rest, and has Kumagai and Oba's correction for a charge's images. A level (q/q′) is the Fermi level at which those charges' lowest forms tie. Unless they say otherwise, levels are counted from the same method's conduction edge in the perfect cell, with its atoms at rest, so a positive one is in the band. The valence edge is that cell's highest filled level, and a level under it means that the holes would rather be in the band. Two charges' forms may lie at different places, and what is calculated from both then includes the energy of that move. A site that has no such form, as one that traps nothing, has no value. At 30 sites of ten such defects in three compositions, r²SCAN's search was repeated with up to twice the starts and other random shakes. Of their 55 forms, 51 kept their energy within 0.05 eV. The other four differed by 0.3 to 0.5 eV (20 to 35% of r²SCAN's mean gap), two each way, so a search can miss a lower form. In cells four times as large, relaxed again in r²SCAN at the lower cutoff and with no new search, 55 formation energies moved by 0.13 eV, and 39 levels by 0.12 (root mean squares; both about 9% of that gap). Those of charged added O, of two holes and of two trapped electrons moved by up to 0.5. At the same structures, 16 r²SCAN levels differed in VASP by 0.04 eV, and 47 formation energies by 0.08 (root mean squares; 3 and 6% of that gap). From each method's conduction edge, 27 two-electron levels of added O, and of N, F or Cl in an O's place, lay on average 0.60 eV higher in r²SCAN than in the RPA with G₀W₀'s edge, and 0.42 higher in HSE06 (20 and 14% of G₀W₀'s gap). DD-PBE0's and HISS's differed from the RPA's by 2 and 4% of it (root mean squares). No energy or level of this defect in an amorphous film was compared with a measurement, so those and their trends with composition are unchecked. In crystals, the enthalpies of making Zn₃N₂, GaN and InN from their metals' oxides and N₂, with O₂ given off, were compared with measured ones, at 298 K and with r²SCAN's harmonic modes. HSE06's were 8% too low (0.39 eV for each N; a root mean square), which misses our bar of 0.2 eV, DD-PBE0's 8%, r²SCAN's 6% and HISS's 3%. HSE06's changes between metals were off by 22% of the measured changes, within our bar of 50%. In crystalline ZnO, the (0/−1) level's depth under the conduction edge was compared with a measured optical threshold. HSE06's was 45% too shallow (0.95 eV), which misses our bar of 0.3 eV, r²SCAN's 72%, DD-PBE0's 30% and HISS's 27%, though a threshold can overstate a level's depth. There HSE06 puts most of the neutral form's hole on N, as is observed. The level's change between oxides is unchecked. HSE06's gap of amorphous InGaZnO₄ is 21% under measured ones, and DD-PBE0's and HISS's are 8 to 9% over."], "members": [{"member": "cell 1, site 116 (InGa3)", "note": "Its own metals are InGa2.", "r²SCAN": 4.84, "HSE06": 4.95, "DD-PBE0": 4.97, "HISS": 5.08, "HSE06, relaxed": 4.93}, {"member": "cell 1, site 145 (Ga2Zn)", "r²SCAN": 4.54, "HSE06": 4.66, "DD-PBE0": 4.67, "HISS": 4.71, "HSE06, relaxed": 4.65}, {"member": "cell 2, site 167 (InGaZn)", "r²SCAN": 4.38, "HSE06": 4.47, "DD-PBE0": 4.47, "HISS": 4.52, "HSE06, relaxed": 4.46}, {"member": "cell 2, site 85 (GaZn3)", "r²SCAN": 4.73, "HSE06": 5.01, "DD-PBE0": 5.12, "HISS": 5.42, "HSE06, relaxed": 5.0}, {"member": "cell 3, site 119 (InGaZn)", "r²SCAN": 4.38, "HSE06": 4.49, "DD-PBE0": 4.51, "HISS": 4.6}, {"member": "cell 3, site 142 (In2GaZn)", "note": "Its own metals are In2Ga.", "r²SCAN": 4.55, "HSE06": 4.63, "DD-PBE0": 4.64, "HISS": 4.72, "HSE06, relaxed": 4.63}, {"member": "cell 4, site 145 (In2Ga)", "r²SCAN": 4.69, "HSE06": 4.74, "DD-PBE0": 4.75, "HISS": 4.81, "HSE06, relaxed": 4.74}, {"member": "cell 4, site 157 (Ga3)", "r²SCAN": 4.41, "HSE06": 4.51, "DD-PBE0": 4.51, "HISS": 4.56, "HSE06, relaxed": 4.5}, {"member": "cell 5, site 123 (InGa2)", "note": "Its own metals are Ga3.", "r²SCAN": 5.0, "HSE06": 5.11, "DD-PBE0": 5.15, "HISS": 5.29, "HSE06, relaxed": 5.1}, {"member": "cell 5, site 78 (InGaZn2)", "r²SCAN": 4.72, "HSE06": 4.9, "DD-PBE0": 4.95, "HISS": 5.07, "HSE06, relaxed": 4.89}, {"member": "cell 6, site 122 (Ga2Zn2)", "note": "Its own metals are Ga2Zn.", "r²SCAN": 4.5, "HSE06": 4.6, "DD-PBE0": 4.61, "HISS": 4.67, "HSE06, relaxed": 4.6}, {"member": "cell 6, site 134 (Ga2Zn)", "r²SCAN": 4.65, "HSE06": 4.73, "DD-PBE0": 4.73, "HISS": 4.79, "HSE06, relaxed": 4.73}, {"member": "cell 7, site 104 (Ga2Zn)", "r²SCAN": 4.41, "HSE06": 4.53, "DD-PBE0": 4.54, "HISS": 4.6, "HSE06, relaxed": 4.52}, {"member": "cell 7, site 80 (In2Ga)", "r²SCAN": 4.58, "HSE06": 4.62, "DD-PBE0": 4.62, "HISS": 4.69, "HSE06, relaxed": 4.62}, {"member": "cell 8, site 108 (GaZn3)", "r²SCAN": 4.9, "HSE06": 5.08, "DD-PBE0": 5.12, "HISS": 5.24, "HSE06, relaxed": 5.07}, {"member": "cell 8, site 142 (Ga3)", "r²SCAN": 4.34, "HSE06": 4.44, "DD-PBE0": 4.45, "HISS": 4.51, "HSE06, relaxed": 4.44}], "agreement": {"margin": 0.05, "all methods": {"on_each_member's_sign": {"agree": 16, "disagree": 0}, "on_each_pair's_order": {"agree": 96, "disagree": 3, "too_close_to_tell": 21}}, "HSE06 against r²SCAN": {"on_each_member's_sign": {"agree": 16, "disagree": 0}, "on_each_pair's_order": {"agree": 99, "disagree": 1, "too_close_to_tell": 20}, "mean_difference": 0.116, "mean_absolute_difference_as_percent_of_the_mean_size": 2.5, "mean_absolute_difference_in_changes_between_members_as_percent_of_their_mean_size": 25.1}, "DD-PBE0 against r²SCAN": {"on_each_member's_sign": {"agree": 16, "disagree": 0}, "on_each_pair's_order": {"agree": 97, "disagree": 1, "too_close_to_tell": 22}, "mean_difference": 0.137, "mean_absolute_difference_as_percent_of_the_mean_size": 3.0, "mean_absolute_difference_in_changes_between_members_as_percent_of_their_mean_size": 35.8}, "HISS against r²SCAN": {"on_each_member's_sign": {"agree": 16, "disagree": 0}, "on_each_pair's_order": {"agree": 96, "disagree": 3, "too_close_to_tell": 21}, "mean_difference": 0.229, "mean_absolute_difference_as_percent_of_the_mean_size": 5.0, "mean_absolute_difference_in_changes_between_members_as_percent_of_their_mean_size": 57.6}, "HSE06, relaxed against r²SCAN": {"on_each_member's_sign": {"agree": 15, "disagree": 0}, "on_each_pair's_order": {"agree": 88, "disagree": 1, "too_close_to_tell": 16}, "mean_difference": 0.109, "mean_absolute_difference_as_percent_of_the_mean_size": 2.4, "mean_absolute_difference_in_changes_between_members_as_percent_of_their_mean_size": 24.7}}}, {"quantity": "the formation energy at charge −1, in eV", "methods_and_checks": ["Plane-wave PAW DFT in our DFT code, in periodic amorphous cells of about 72 metal atoms that a learned potential quenched and r²SCAN relaxed. r²SCAN found the structures, and the hybrids are single points there. DD-PBE0 has 1/ε∞ of exact exchange, and HISS is a double range-separated hybrid. Each site is an O that was chosen at random, apart from its cell's others. \"HSE06, relaxed\" is no single point, but has each structure converged again in HSE06. At each charge DFT relaxed starting structures about the site. Where a first round of those gave a form of the wanted sort, with an even number of electrons, a learned potential proposed more. The lowest form of that sort was taken, which needn't be the lowest in the cell. Where hops were searched, it then settled, step by step, into any lower minimum that it reaches with its charge kept, either over less than 0.2 eV or, if that minimum is no hop away, by a way no higher than its lowest hop. The film wasn't annealed about it. At −1 it's the ion N³⁻ at the chosen O's site, or within 2.5 Å of it. At 0 that N has one hole, and at +1 it's bonded to a neighbouring O, wherever the two then lie. A lone N with two holes, or one that is bonded to several O, wasn't searched. A single hole counts as trapped if two atoms have at least 0.45 of its spin in r²SCAN, by Hirshfeld's moments. r²SCAN tends to spread a hole, and to distort the film too little about it. It may find none where a hybrid would, and the hybrids' single points may bind one too weakly. That, or a missed form, would make the correlation energy U too low. A formation energy has the Fermi level at the same method's conduction edge, counts N from ½N₂ and O from ½O₂ at rest, and has Kumagai and Oba's correction for a charge's images. A level (q/q′) is the Fermi level at which those charges' lowest forms tie. Unless they say otherwise, levels are counted from the same method's conduction edge in the perfect cell, with its atoms at rest, so a positive one is in the band. The valence edge is that cell's highest filled level, and a level under it means that the holes would rather be in the band. Two charges' forms may lie at different places, and what is calculated from both then includes the energy of that move. A site that has no such form, as one that traps nothing, has no value. At 30 sites of ten such defects in three compositions, r²SCAN's search was repeated with up to twice the starts and other random shakes. Of their 55 forms, 51 kept their energy within 0.05 eV. The other four differed by 0.3 to 0.5 eV (20 to 35% of r²SCAN's mean gap), two each way, so a search can miss a lower form. In cells four times as large, relaxed again in r²SCAN at the lower cutoff and with no new search, 55 formation energies moved by 0.13 eV, and 39 levels by 0.12 (root mean squares; both about 9% of that gap). Those of charged added O, of two holes and of two trapped electrons moved by up to 0.5. At the same structures, 16 r²SCAN levels differed in VASP by 0.04 eV, and 47 formation energies by 0.08 (root mean squares; 3 and 6% of that gap). From each method's conduction edge, 27 two-electron levels of added O, and of N, F or Cl in an O's place, lay on average 0.60 eV higher in r²SCAN than in the RPA with G₀W₀'s edge, and 0.42 higher in HSE06 (20 and 14% of G₀W₀'s gap). DD-PBE0's and HISS's differed from the RPA's by 2 and 4% of it (root mean squares). No energy or level of this defect in an amorphous film was compared with a measurement, so those and their trends with composition are unchecked. In crystals, the enthalpies of making Zn₃N₂, GaN and InN from their metals' oxides and N₂, with O₂ given off, were compared with measured ones, at 298 K and with r²SCAN's harmonic modes. HSE06's were 8% too low (0.39 eV for each N; a root mean square), which misses our bar of 0.2 eV, DD-PBE0's 8%, r²SCAN's 6% and HISS's 3%. HSE06's changes between metals were off by 22% of the measured changes, within our bar of 50%. In crystalline ZnO, the (0/−1) level's depth under the conduction edge was compared with a measured optical threshold. HSE06's was 45% too shallow (0.95 eV), which misses our bar of 0.3 eV, r²SCAN's 72%, DD-PBE0's 30% and HISS's 27%, though a threshold can overstate a level's depth. There HSE06 puts most of the neutral form's hole on N, as is observed. The level's change between oxides is unchecked. HSE06's gap of amorphous InGaZnO₄ is 21% under measured ones, and DD-PBE0's and HISS's are 8 to 9% over."], "members": [{"member": "cell 1, site 116 (InGa3)", "r²SCAN": 3.88, "HSE06": 3.56, "DD-PBE0": 3.11, "HISS": 3.31, "HSE06, relaxed": 3.52}, {"member": "cell 1, site 145 (Ga2Zn)", "note": "Its own metals are InGa2Zn.", "r²SCAN": 3.8, "HSE06": 3.61, "DD-PBE0": 3.2, "HISS": 3.5, "HSE06, relaxed": 3.56}, {"member": "cell 2, site 167 (InGaZn)", "note": "Its own metals are InGaZn2. ", "r²SCAN": 3.92, "HSE06": 3.71, "DD-PBE0": 3.29, "HISS": 3.58, "HSE06, relaxed": 3.68}, {"member": "cell 2, site 85 (GaZn3)", "note": "Its own metals are Ga2Zn2.", "r²SCAN": 3.84, "HSE06": 3.61, "DD-PBE0": 3.21, "HISS": 3.6, "HSE06, relaxed": 3.58}, {"member": "cell 3, site 119 (InGaZn)", "note": "Its own metals are InGa2Zn.", "r²SCAN": 3.37, "HSE06": 3.1, "DD-PBE0": 2.65, "HISS": 2.88, "HSE06, relaxed": 3.06}, {"member": "cell 3, site 142 (In2GaZn)", "r²SCAN": 3.89, "HSE06": 3.62, "DD-PBE0": 3.18, "HISS": 3.41, "HSE06, relaxed": 3.58}, {"member": "cell 4, site 145 (In2Ga)", "note": "Its own metals are In2Ga2.", "r²SCAN": 4.23, "HSE06": 3.96, "DD-PBE0": 3.56, "HISS": 3.9}, {"member": "cell 4, site 157 (Ga3)", "r²SCAN": 3.68, "HSE06": 3.45, "DD-PBE0": 3.01, "HISS": 3.24, "HSE06, relaxed": 3.42}, {"member": "cell 5, site 123 (InGa2)", "note": "Its own metals are InGa3.", "r²SCAN": 3.66, "HSE06": 3.38, "DD-PBE0": 2.94, "HISS": 3.19, "HSE06, relaxed": 3.35}, {"member": "cell 5, site 78 (InGaZn2)", "note": "Its own metals are GaZn3.", "r²SCAN": 4.08, "HSE06": 3.87, "DD-PBE0": 3.45, "HISS": 3.75, "HSE06, relaxed": 3.84}, {"member": "cell 6, site 122 (Ga2Zn2)", "r²SCAN": 3.44, "HSE06": 3.18, "DD-PBE0": 2.73, "HISS": 2.97, "HSE06, relaxed": 3.14}, {"member": "cell 6, site 134 (Ga2Zn)", "note": "Its own metals are Ga3Zn.", "r²SCAN": 3.78, "HSE06": 3.51, "DD-PBE0": 3.06, "HISS": 3.28, "HSE06, relaxed": 3.47}, {"member": "cell 7, site 104 (Ga2Zn)", "note": "Its own metals are Ga3Zn.", "r²SCAN": 3.77, "HSE06": 3.58, "DD-PBE0": 3.18, "HISS": 3.52, "HSE06, relaxed": 3.54}, {"member": "cell 7, site 80 (In2Ga)", "r²SCAN": 4.18, "HSE06": 4.0, "DD-PBE0": 3.59, "HISS": 3.96, "HSE06, relaxed": 3.97}, {"member": "cell 8, site 108 (GaZn3)", "r²SCAN": 4.1, "HSE06": 3.87, "DD-PBE0": 3.43, "HISS": 3.67, "HSE06, relaxed": 3.83}, {"member": "cell 8, site 142 (Ga3)", "r²SCAN": 3.32, "HSE06": 3.04, "DD-PBE0": 2.58, "HISS": 2.75, "HSE06, relaxed": 3.01}], "agreement": {"margin": 0.05, "all methods": {"on_each_member's_sign": {"agree": 16, "disagree": 0}, "on_each_pair's_order": {"agree": 99, "disagree": 4, "too_close_to_tell": 17}}, "HSE06 against r²SCAN": {"on_each_member's_sign": {"agree": 16, "disagree": 0}, "on_each_pair's_order": {"agree": 101, "disagree": 0, "too_close_to_tell": 19}, "mean_difference": -0.243, "mean_absolute_difference_as_percent_of_the_mean_size": 6.4, "mean_absolute_difference_in_changes_between_members_as_percent_of_their_mean_size": 14.7}, "DD-PBE0 against r²SCAN": {"on_each_member's_sign": {"agree": 16, "disagree": 0}, "on_each_pair's_order": {"agree": 100, "disagree": 2, "too_close_to_tell": 18}, "mean_difference": -0.673, "mean_absolute_difference_as_percent_of_the_mean_size": 17.7, "mean_absolute_difference_in_changes_between_members_as_percent_of_their_mean_size": 21.0}, "HISS against r²SCAN": {"on_each_member's_sign": {"agree": 16, "disagree": 0}, "on_each_pair's_order": {"agree": 100, "disagree": 4, "too_close_to_tell": 16}, "mean_difference": -0.402, "mean_absolute_difference_as_percent_of_the_mean_size": 10.6, "mean_absolute_difference_in_changes_between_members_as_percent_of_their_mean_size": 42.7}, "HSE06, relaxed against r²SCAN": {"on_each_member's_sign": {"agree": 15, "disagree": 0}, "on_each_pair's_order": {"agree": 86, "disagree": 0, "too_close_to_tell": 19}, "mean_difference": -0.277, "mean_absolute_difference_as_percent_of_the_mean_size": 7.3, "mean_absolute_difference_in_changes_between_members_as_percent_of_their_mean_size": 16.1}}}, {"quantity": "the energy of filling the same site's vacancy from ½N₂, from charge 0 to −1, with electrons at the conduction edge, in eV", "methods_and_checks": ["Plane-wave PAW DFT in our DFT code, in periodic amorphous cells of about 72 metal atoms that a learned potential quenched and r²SCAN relaxed. r²SCAN found the structures, and the hybrids are single points there. DD-PBE0 has 1/ε∞ of exact exchange, and HISS is a double range-separated hybrid. Each site is an O that was chosen at random, apart from its cell's others. \"HSE06, relaxed\" is no single point, but has each structure converged again in HSE06. At each charge DFT relaxed starting structures about the site. Where a first round of those gave a form of the wanted sort, with an even number of electrons, a learned potential proposed more. The lowest form of that sort was taken, which needn't be the lowest in the cell. Where hops were searched, it then settled, step by step, into any lower minimum that it reaches with its charge kept, either over less than 0.2 eV or, if that minimum is no hop away, by a way no higher than its lowest hop. The film wasn't annealed about it. At −1 it's the ion N³⁻ at the chosen O's site, or within 2.5 Å of it. At 0 that N has one hole, and at +1 it's bonded to a neighbouring O, wherever the two then lie. A lone N with two holes, or one that is bonded to several O, wasn't searched. A single hole counts as trapped if two atoms have at least 0.45 of its spin in r²SCAN, by Hirshfeld's moments. r²SCAN tends to spread a hole, and to distort the film too little about it. It may find none where a hybrid would, and the hybrids' single points may bind one too weakly. That, or a missed form, would make the correlation energy U too low. A formation energy has the Fermi level at the same method's conduction edge, counts N from ½N₂ and O from ½O₂ at rest, and has Kumagai and Oba's correction for a charge's images. A level (q/q′) is the Fermi level at which those charges' lowest forms tie. Unless they say otherwise, levels are counted from the same method's conduction edge in the perfect cell, with its atoms at rest, so a positive one is in the band. The valence edge is that cell's highest filled level, and a level under it means that the holes would rather be in the band. Two charges' forms may lie at different places, and what is calculated from both then includes the energy of that move. A site that has no such form, as one that traps nothing, has no value. At 30 sites of ten such defects in three compositions, r²SCAN's search was repeated with up to twice the starts and other random shakes. Of their 55 forms, 51 kept their energy within 0.05 eV. The other four differed by 0.3 to 0.5 eV (20 to 35% of r²SCAN's mean gap), two each way, so a search can miss a lower form. In cells four times as large, relaxed again in r²SCAN at the lower cutoff and with no new search, 55 formation energies moved by 0.13 eV, and 39 levels by 0.12 (root mean squares; both about 9% of that gap). Those of charged added O, of two holes and of two trapped electrons moved by up to 0.5. At the same structures, 16 r²SCAN levels differed in VASP by 0.04 eV, and 47 formation energies by 0.08 (root mean squares; 3 and 6% of that gap). From each method's conduction edge, 27 two-electron levels of added O, and of N, F or Cl in an O's place, lay on average 0.60 eV higher in r²SCAN than in the RPA with G₀W₀'s edge, and 0.42 higher in HSE06 (20 and 14% of G₀W₀'s gap). DD-PBE0's and HISS's differed from the RPA's by 2 and 4% of it (root mean squares). No energy or level of this defect in an amorphous film was compared with a measurement, so those and their trends with composition are unchecked. In crystals, the enthalpies of making Zn₃N₂, GaN and InN from their metals' oxides and N₂, with O₂ given off, were compared with measured ones, at 298 K and with r²SCAN's harmonic modes. HSE06's were 8% too low (0.39 eV for each N; a root mean square), which misses our bar of 0.2 eV, DD-PBE0's 8%, r²SCAN's 6% and HISS's 3%. HSE06's changes between metals were off by 22% of the measured changes, within our bar of 50%. In crystalline ZnO, the (0/−1) level's depth under the conduction edge was compared with a measured optical threshold. HSE06's was 45% too shallow (0.95 eV), which misses our bar of 0.3 eV, r²SCAN's 72%, DD-PBE0's 30% and HISS's 27%, though a threshold can overstate a level's depth. There HSE06 puts most of the neutral form's hole on N, as is observed. The level's change between oxides is unchecked. HSE06's gap of amorphous InGaZnO₄ is 21% under measured ones, and DD-PBE0's and HISS's are 8 to 9% over."], "members": [{"member": "cell 1, site 116 (InGa3)", "r²SCAN": 0.19, "HSE06": 0.04, "DD-PBE0": -0.52, "HISS": -0.67, "HSE06, relaxed": 0.0}, {"member": "cell 1, site 145 (Ga2Zn)", "r²SCAN": 0.2, "HSE06": 0.13, "DD-PBE0": -0.37, "HISS": -0.35, "HSE06, relaxed": 0.06}, {"member": "cell 2, site 85 (GaZn3)", "r²SCAN": 0.05, "HSE06": -0.03, "DD-PBE0": -0.54, "HISS": -0.5, "HSE06, relaxed": -0.05}, {"member": "cell 3, site 119 (InGaZn)", "r²SCAN": -0.46, "HSE06": -0.56, "DD-PBE0": -1.1, "HISS": -1.23, "HSE06, relaxed": -0.6}, {"member": "cell 3, site 142 (In2GaZn)", "r²SCAN": 0.34, "HSE06": 0.27, "DD-PBE0": -0.24, "HISS": -0.31, "HSE06, relaxed": 0.23}, {"member": "cell 4, site 145 (In2Ga)", "r²SCAN": 0.55, "HSE06": 0.51, "DD-PBE0": 0.0, "HISS": -0.02}, {"member": "cell 4, site 157 (Ga3)", "r²SCAN": -0.89, "HSE06": -1.02, "DD-PBE0": -1.59, "HISS": -1.75, "HSE06, relaxed": -1.05}, {"member": "cell 5, site 123 (InGa2)", "r²SCAN": -0.62, "HSE06": -0.64, "DD-PBE0": -1.15, "HISS": -1.21, "HSE06, relaxed": -0.67}, {"member": "cell 5, site 78 (InGaZn2)", "r²SCAN": 1.09, "HSE06": 1.05, "DD-PBE0": 0.54, "HISS": 0.53, "HSE06, relaxed": 1.02}, {"member": "cell 6, site 122 (Ga2Zn2)", "r²SCAN": -0.42, "HSE06": -0.52, "DD-PBE0": -1.07, "HISS": -1.21, "HSE06, relaxed": -0.57}, {"member": "cell 6, site 134 (Ga2Zn)", "r²SCAN": 0.01, "HSE06": -0.13, "DD-PBE0": -0.69, "HISS": -0.84, "HSE06, relaxed": -0.18}, {"member": "cell 7, site 104 (Ga2Zn)", "r²SCAN": -0.02, "HSE06": -0.11, "DD-PBE0": -0.57, "HISS": -0.5, "HSE06, relaxed": -0.15}, {"member": "cell 7, site 80 (In2Ga)", "r²SCAN": 0.84, "HSE06": 0.87, "DD-PBE0": 0.39, "HISS": 0.41, "HSE06, relaxed": 0.85}, {"member": "cell 8, site 108 (GaZn3)", "r²SCAN": 0.05, "HSE06": -0.03, "DD-PBE0": -0.53, "HISS": -0.54, "HSE06, relaxed": -0.06}, {"member": "cell 8, site 142 (Ga3)", "r²SCAN": -1.14, "HSE06": -1.27, "DD-PBE0": -1.84, "HISS": -2.06}], "agreement": {"margin": 0.05, "all methods": {"on_each_member's_sign": {"agree": 7, "disagree": 3, "too_close_to_tell": 5}, "on_each_pair's_order": {"agree": 91, "disagree": 3, "too_close_to_tell": 11}}, "HSE06 against r²SCAN": {"on_each_member's_sign": {"agree": 10, "disagree": 0, "too_close_to_tell": 5}, "on_each_pair's_order": {"agree": 99, "disagree": 0, "too_close_to_tell": 6}, "mean_difference": -0.0807, "mean_absolute_difference_as_percent_of_the_mean_size": 18.5, "mean_absolute_difference_in_changes_between_members_as_percent_of_their_mean_size": 7.9}, "DD-PBE0 against r²SCAN": {"on_each_member's_sign": {"agree": 7, "disagree": 3, "too_close_to_tell": 5}, "on_each_pair's_order": {"agree": 93, "disagree": 0, "too_close_to_tell": 12}, "mean_difference": -0.603, "mean_absolute_difference_as_percent_of_the_mean_size": 131.7, "mean_absolute_difference_in_changes_between_members_as_percent_of_their_mean_size": 12.4}, "HISS against r²SCAN": {"on_each_member's_sign": {"agree": 7, "disagree": 3, "too_close_to_tell": 5}, "on_each_pair's_order": {"agree": 91, "disagree": 3, "too_close_to_tell": 11}, "mean_difference": -0.668, "mean_absolute_difference_as_percent_of_the_mean_size": 145.9, "mean_absolute_difference_in_changes_between_members_as_percent_of_their_mean_size": 25.7}, "HSE06, relaxed against r²SCAN": {"on_each_member's_sign": {"agree": 8, "disagree": 0, "too_close_to_tell": 5}, "on_each_pair's_order": {"agree": 71, "disagree": 0, "too_close_to_tell": 7}, "mean_difference": -0.118, "mean_absolute_difference_as_percent_of_the_mean_size": 29.9, "mean_absolute_difference_in_changes_between_members_as_percent_of_their_mean_size": 10.1}}}, {"quantity": "the energy of filling the same site's vacancy from ½N₂, from charge +2 to −1, with electrons at the conduction edge, in eV", "methods_and_checks": ["Plane-wave PAW DFT in our DFT code, in periodic amorphous cells of about 72 metal atoms that a learned potential quenched and r²SCAN relaxed. r²SCAN found the structures, and the hybrids are single points there. DD-PBE0 has 1/ε∞ of exact exchange, and HISS is a double range-separated hybrid. Each site is an O that was chosen at random, apart from its cell's others. \"HSE06, relaxed\" is no single point, but has each structure converged again in HSE06. At each charge DFT relaxed starting structures about the site. Where a first round of those gave a form of the wanted sort, with an even number of electrons, a learned potential proposed more. The lowest form of that sort was taken, which needn't be the lowest in the cell. Where hops were searched, it then settled, step by step, into any lower minimum that it reaches with its charge kept, either over less than 0.2 eV or, if that minimum is no hop away, by a way no higher than its lowest hop. The film wasn't annealed about it. At −1 it's the ion N³⁻ at the chosen O's site, or within 2.5 Å of it. At 0 that N has one hole, and at +1 it's bonded to a neighbouring O, wherever the two then lie. A lone N with two holes, or one that is bonded to several O, wasn't searched. A single hole counts as trapped if two atoms have at least 0.45 of its spin in r²SCAN, by Hirshfeld's moments. r²SCAN tends to spread a hole, and to distort the film too little about it. It may find none where a hybrid would, and the hybrids' single points may bind one too weakly. That, or a missed form, would make the correlation energy U too low. A formation energy has the Fermi level at the same method's conduction edge, counts N from ½N₂ and O from ½O₂ at rest, and has Kumagai and Oba's correction for a charge's images. A level (q/q′) is the Fermi level at which those charges' lowest forms tie. Unless they say otherwise, levels are counted from the same method's conduction edge in the perfect cell, with its atoms at rest, so a positive one is in the band. The valence edge is that cell's highest filled level, and a level under it means that the holes would rather be in the band. Two charges' forms may lie at different places, and what is calculated from both then includes the energy of that move. A site that has no such form, as one that traps nothing, has no value. At 30 sites of ten such defects in three compositions, r²SCAN's search was repeated with up to twice the starts and other random shakes. Of their 55 forms, 51 kept their energy within 0.05 eV. The other four differed by 0.3 to 0.5 eV (20 to 35% of r²SCAN's mean gap), two each way, so a search can miss a lower form. In cells four times as large, relaxed again in r²SCAN at the lower cutoff and with no new search, 55 formation energies moved by 0.13 eV, and 39 levels by 0.12 (root mean squares; both about 9% of that gap). Those of charged added O, of two holes and of two trapped electrons moved by up to 0.5. At the same structures, 16 r²SCAN levels differed in VASP by 0.04 eV, and 47 formation energies by 0.08 (root mean squares; 3 and 6% of that gap). From each method's conduction edge, 27 two-electron levels of added O, and of N, F or Cl in an O's place, lay on average 0.60 eV higher in r²SCAN than in the RPA with G₀W₀'s edge, and 0.42 higher in HSE06 (20 and 14% of G₀W₀'s gap). DD-PBE0's and HISS's differed from the RPA's by 2 and 4% of it (root mean squares). No energy or level of this defect in an amorphous film was compared with a measurement, so those and their trends with composition are unchecked. In crystals, the enthalpies of making Zn₃N₂, GaN and InN from their metals' oxides and N₂, with O₂ given off, were compared with measured ones, at 298 K and with r²SCAN's harmonic modes. HSE06's were 8% too low (0.39 eV for each N; a root mean square), which misses our bar of 0.2 eV, DD-PBE0's 8%, r²SCAN's 6% and HISS's 3%. HSE06's changes between metals were off by 22% of the measured changes, within our bar of 50%. In crystalline ZnO, the (0/−1) level's depth under the conduction edge was compared with a measured optical threshold. HSE06's was 45% too shallow (0.95 eV), which misses our bar of 0.3 eV, r²SCAN's 72%, DD-PBE0's 30% and HISS's 27%, though a threshold can overstate a level's depth. There HSE06 puts most of the neutral form's hole on N, as is observed. The level's change between oxides is unchecked. HSE06's gap of amorphous InGaZnO₄ is 21% under measured ones, and DD-PBE0's and HISS's are 8 to 9% over."], "members": [{"member": "cell 1, site 116 (InGa3)", "r²SCAN": 0.16, "HSE06": -0.55, "DD-PBE0": -2.08, "HISS": -2.05, "HSE06, relaxed": -0.68}, {"member": "cell 1, site 145 (Ga2Zn)", "r²SCAN": -0.66, "HSE06": -1.26, "DD-PBE0": -2.74, "HISS": -2.66, "HSE06, relaxed": -1.4}, {"member": "cell 2, site 85 (GaZn3)", "r²SCAN": 0.19, "HSE06": -0.42, "DD-PBE0": -1.87, "HISS": -1.61, "HSE06, relaxed": -0.49}, {"member": "cell 3, site 119 (InGaZn)", "r²SCAN": -0.87, "HSE06": -1.4, "DD-PBE0": -2.84, "HISS": -2.68, "HSE06, relaxed": -1.53}, {"member": "cell 3, site 142 (In2GaZn)", "r²SCAN": -0.18, "HSE06": -0.91, "DD-PBE0": -2.41, "HISS": -2.33, "HSE06, relaxed": -1.02}, {"member": "cell 4, site 145 (In2Ga)", "r²SCAN": 0.8, "HSE06": 0.3, "DD-PBE0": -1.12, "HISS": -0.76}, {"member": "cell 4, site 157 (Ga3)", "r²SCAN": -1.68, "HSE06": -2.23, "DD-PBE0": -3.69, "HISS": -3.5}, {"member": "cell 5, site 123 (InGa2)", "r²SCAN": -0.93, "HSE06": -1.57, "DD-PBE0": -3.06, "HISS": -2.97, "HSE06, relaxed": -1.66}, {"member": "cell 5, site 78 (InGaZn2)", "r²SCAN": 0.06, "HSE06": -0.57, "DD-PBE0": -2.04, "HISS": -1.8, "HSE06, relaxed": -0.66}, {"member": "cell 6, site 122 (Ga2Zn2)", "r²SCAN": -0.16, "HSE06": -0.63, "DD-PBE0": -2.04, "HISS": -1.74, "HSE06, relaxed": -0.78}, {"member": "cell 6, site 134 (Ga2Zn)", "r²SCAN": -1.39, "HSE06": -1.99, "DD-PBE0": -3.46, "HISS": -3.45, "HSE06, relaxed": -2.12}, {"member": "cell 7, site 104 (Ga2Zn)", "r²SCAN": -0.32, "HSE06": -1.08, "DD-PBE0": -2.52, "HISS": -2.35, "HSE06, relaxed": -1.2}, {"member": "cell 7, site 80 (In2Ga)", "r²SCAN": -0.08, "HSE06": -0.68, "DD-PBE0": -2.12, "HISS": -1.91, "HSE06, relaxed": -0.77}, {"member": "cell 8, site 108 (GaZn3)", "r²SCAN": 1.0, "HSE06": 0.41, "DD-PBE0": -1.08, "HISS": -0.99, "HSE06, relaxed": 0.29}, {"member": "cell 8, site 142 (Ga3)", "r²SCAN": -0.49, "HSE06": -1.01, "DD-PBE0": -2.45, "HISS": -2.33, "HSE06, relaxed": -1.08}], "agreement": {"margin": 0.05, "all methods": {"on_each_member's_sign": {"agree": 10, "disagree": 5}, "on_each_pair's_order": {"agree": 92, "disagree": 7, "too_close_to_tell": 6}}, "HSE06 against r²SCAN": {"on_each_member's_sign": {"agree": 12, "disagree": 3}, "on_each_pair's_order": {"agree": 100, "disagree": 1, "too_close_to_tell": 4}, "mean_difference": -0.603, "mean_absolute_difference_as_percent_of_the_mean_size": 100.8, "mean_absolute_difference_in_changes_between_members_as_percent_of_their_mean_size": 11.3}, "DD-PBE0 against r²SCAN": {"on_each_member's_sign": {"agree": 10, "disagree": 5}, "on_each_pair's_order": {"agree": 95, "disagree": 2, "too_close_to_tell": 8}, "mean_difference": -2.06, "mean_absolute_difference_as_percent_of_the_mean_size": 345.3, "mean_absolute_difference_in_changes_between_members_as_percent_of_their_mean_size": 14.7}, "HISS against r²SCAN": {"on_each_member's_sign": {"agree": 10, "disagree": 5}, "on_each_pair's_order": {"agree": 92, "disagree": 6, "too_close_to_tell": 7}, "mean_difference": -1.91, "mean_absolute_difference_as_percent_of_the_mean_size": 318.6, "mean_absolute_difference_in_changes_between_members_as_percent_of_their_mean_size": 25.3}, "HSE06, relaxed against r²SCAN": {"on_each_member's_sign": {"agree": 10, "disagree": 3}, "on_each_pair's_order": {"agree": 73, "disagree": 1, "too_close_to_tell": 4}, "mean_difference": -0.725, "mean_absolute_difference_as_percent_of_the_mean_size": 145.3, "mean_absolute_difference_in_changes_between_members_as_percent_of_their_mean_size": 14.1}}}]}